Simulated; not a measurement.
{"material": "Ta₃B₄ on Si(001)", "family": "metallic compounds on silicon and germanium", "design": {"semiconductor": "Si", "face": "(001)", "contact": "Ta3B4"}, "name": "Ta₃B₄ on Si(001)", "semiconductor": "Si", "semiconductor_face": "(001)", "contact": "Ta3B4", "contact_structure": "relaxed from COD 1511517", "contact_space_group": "Immm", "spin": "none, so any magnetic order is left out", "terminating_element": null, "segregated_element": null, "method": "Periodic cells of alternating semiconductor and contact, each with two interfaces and its own orientation of the contact, which takes the strain. The learned potential PET-MAD chose each cell's endings and arrangement. Our DFT code then relaxed all but the semiconductor's middle in r²SCAN (PAW, 480 eV). A barrier joins r²SCAN's Fermi level to the bulk's HSE06 band edges through the electrostatic potential in that middle, with spin–orbit coupling in the valence edge. It and the interface energy are means of the cell's two interfaces. The interface energy is against the bulk semiconductor and the strained contact, whose strain energy is the learned potential's, at the chemical potentials given, which are in the middle of any range that is left free, and against the pure element for any added atoms. That with no reservoir has each cell at the potentials that favour it least, of those that the two crystals allow. A relaxation has settled once its forces are under 0.12 eV/Å and the next step promises under 0.03 eV, or once they are under 0.35 eV/Å and two steps have gained under 0.03 eV.", "check_against_measurements": {"summary": "This method failed its comparison with measurements on such contacts. Against published barriers of 12 compound contacts on Si and Ge, half of them sputtered nitrides and most with one reading, it was 0.30 eV off (root mean square). The difference between two contacts was 0.36 eV off, which is worse than the 0.26 eV of predicting none, and had the right sign in only 7 of 18 pairs that differ by 0.2 eV or more. Three of the nitrides, including the worst miss, had an amorphous layer at the interface, which the calculation lacks, but it fails without them too. SiGe and interface energies are unchecked. So these values are this method's, and aren't known to be a real contact's.", "properties": {}}, "notes": ["every interface is clean and at 0 K; the search lets the outer 3 to 4 Å of each crystal mix, which for a reactive metal can take up most or all of the contact, as that may be only 11 Å thick", "the search is short and can miss the lowest arrangement, and the barriers have no image lowering or band bending", "the k-mesh is shifted to leave out the zone's centre, so states at a band's very edge aren't sampled; a negative barrier means that the Fermi level lies in the band, and its size is rough", "VASP supplied the band edges' small steps from the k-mesh to the true extrema, and the spin–orbit shift"], "electron_barrier_eV": 0.47, "hole_barrier_eV": 0.65, "hse06_band_gap_eV": 1.12, "interface_energy_J_per_m2": 1.96, "interface_energy_with_no_reservoir_J_per_m2": 2.67, "values_are": "means over the cells", "cells_without_a_result": 0, "barrier_standard_error_eV": 0.07, "barrier_standard_error_is": "from the 0.14 eV by which such a contact's cells usually scatter", "chemical_potentials_against_the_elements_eV": {"Si": 0.0, "Ta": -0.96, "B": -0.72}, "cells": [{"contact_face": "(011)", "contact_strains_percent": [4.8, 0.2], "area_angstrom2": 118.4, "formula": "B80Si125Ta76", "electron_barrier_eV": 0.46, "hole_barrier_eV": 0.66, "interface_energy_J_per_m2": 1.81, "depth_of_the_deepest_atom_whose_bonding_differs_from_the_bulks_angstrom": 5.4, "k_mesh": [4, 2, 1], "largest_force_eV_per_angstrom": 0.114, "relaxation_settled": true, "thickest_mixed_layer_angstrom": 0.8, "contact_atoms": 156, "contact_atoms_over_3.6_angstrom_from_the_semiconductors": 111, "structure_from_the_learned_potential": {"lattice_angstrom": [[-7.693, 0.0, 0.0], [-3.846, -15.386, 0.0], [0.533, -2.941, 35.646]], "species": ["Ta", "Ta", "Ta", "Ta", "Ta", "B", "B", "B", "B", "B", "B", "B", "B", "B", "B", "B", "B", "B", "B", "B", "B", "B", "B", "B", "B", "Ta", "Ta", "Ta", "Ta", "Ta", "Ta", "Ta", "Ta", "Ta", "Ta", "Ta", "Ta", "Ta", "Ta", "Ta", "Si", "Si", "Si", "Si", "Si", "Si", "Si", "Si", "Si", "Si", "Si", "Si", "Si", "Si", "Si", "Si", "Si", "Si", "Si", "Si", "Si", "Si", "Si", "Si", "Si", "Si", "Si", "Si", "Si", "Si", "Si", "Si", "Si", "Si", "Si", "Si", "Si", "Si", "Si", "Si", "Si", "Si", "Si", "Si", "Si", "Si", "Si", "Si", "Si", "Si", "Si", "Si", "Si", "Si", "Si", "Si", "Si", "Si", "Si", "Si", "Si", "Si", "Si", "Si", "Si", "Si", "Si", "Si", "Si", "Si", "Si", "Si", "Si", "Si", "Si", "Si", "Si", "Si", "Si", "Si", "Si", "Si", "Si", "Si", "Si", "Si", "Si", "Si", "Si", "Si", "Si", "Si", "Si", "Si", "Si", "Si", "Si", "Si", "Si", "Si", "Si", "Si", "Si", "Si", "Si", "Si", "Si", "Si", "Si", "Si", "Si", "Si", "Si", "Si", "Ta", "Si", "Si", "Si", "Si", "Si", "Si", "Si", "Si", "Si", "Si", "Si", "Ta", "Ta", "Ta", "Ta", "Ta", "Ta", "Ta", "Ta", "Ta", "Ta", "Ta", "Ta", "Ta", "Ta", "Ta", "B", "B", "B", "B", "B", "B", "B", "B", "B", "B", "B", "B", "B", "B", "B", "B", "B", "B", "B", "B", "Ta", "Ta", "Ta", "Ta", "Ta", "Ta", "Ta", "Ta", "Ta", "Ta", "Ta", "Ta", "Ta", "Ta", "Ta", "B", "B", "B", "B", "B", "B", "B", "B", "B", "B", "B", "B", "B", "B", "B", "B", "B", "B", "B", "B", "Ta", "Ta", "Ta", "Ta", "Ta", "Ta", "Ta", "Ta", "Ta", "Ta", "Ta", "Ta", "Ta", "Ta", "Ta", "B", "B", "B", "B", "B", "B", "B", "B", "B", "B", "B", "B", "B", "B", "B", "B", "B", "B", "B", "B", "Ta", "Ta", "Ta", "Ta", "Ta", "Ta", "Ta", "Ta", "Ta", "Ta"], "cartesian_positions_angstrom": [[-8.256, -14.437, -14.474], [-5.141, -2.13, -14.439], [-5.905, -5.222, -14.39], [-7.488, -11.345, -14.434], [-6.693, -8.308, -14.363], [-5.692, -14.973, -13.928], [-4.938, -11.872, -13.905], [-2.602, -2.652, -13.843], [-4.165, -8.818, -13.804], [-3.359, -5.741, -13.779], [-4.38, -13.616, -13.694], [-3.599, -10.531, -13.639], [-1.298, -1.314, -13.651], [-2.031, -4.393, -13.571], [-2.812, -7.467, -13.539], [-7.207, -1.686, -13.285], [-10.301, -14.005, -13.299], [-7.963, -4.777, -13.184], [-9.534, -10.931, -13.206], [-8.754, -7.866, -13.145], [-6.636, -3.42, -13.024], [-5.876, -0.335, -13.042], [-8.973, -12.66, -13.028], [-8.225, -9.62, -12.972], [-7.368, -6.536, -12.935], [-6.49, -13.193, -12.656], [-3.35, -0.822, -12.503], [-4.06, -3.925, -12.403], [-4.867, -7.054, -12.374], [-5.628, -10.14, -12.414], [-3.502, -12.212, -11.994], [-4.23, -15.252, -11.989], [-1.084, -2.908, -11.94], [-2.711, -9.178, -11.844], [-1.826, -6.022, -11.83], [-5.89, -1.949, -11.383], [-6.611, -5.005, -11.302], [-9.07, -14.224, -11.337], [-7.493, -8.261, -11.22], [-8.223, -11.262, -11.261], [-5.745, -12.166, -10.56], [-6.554, -14.641, -10.532], [-3.494, -2.324, -10.396], [-4.11, -5.51, -10.368], [-5.032, -8.346, -10.108], [-3.952, -10.552, -9.984], [-7.824, -1.363, -9.854], [-3.63, -13.877, -9.847], [-7.954, -6.385, -9.626], [-6.545, -10.166, -9.505], [-9.395, -9.549, -9.273], [-9.225, -13.428, -8.882], [-5.676, -1.792, -8.833], [-2.31, -5.816, -8.798], [-5.905, -5.484, -8.735], [-1.972, -2.042, -8.666], [-5.607, -13.638, -8.572], [-9.615, -11.44, -7.682], [-5.606, -7.573, -7.69], [-9.622, -7.796, -7.584], [-5.897, -11.516, -7.512], [-9.475, -15.293, -7.46], [-1.975, -3.96, -7.405], [-5.818, -3.64, -7.393], [-1.9, -0.15, -7.266], [-3.83, -0.005, -6.02], [-7.784, -11.523, -6.133], [-7.617, -7.713, -6.257], [0.114, -0.01, -6.092], [-3.862, -11.498, -6.222], [-3.814, -7.716, -6.156], [-3.89, -3.833, -6.078], [-7.733, -3.849, -6.083], [-7.693, -13.462, -4.76], [-7.693, -9.616, -4.76], [-7.693, -5.77, -4.76], [-3.846, -13.462, -4.76], [-3.846, -9.616, -4.76], [-3.846, -5.77, -4.76], [-3.846, -1.923, -4.76], [-7.693, -1.923, -4.76], [-1.923, -1.923, -3.4], [-5.77, -13.462, -3.4], [-5.77, -9.616, -3.4], [-5.77, -1.923, -3.4], [-9.616, -13.462, -3.4], [-9.616, -9.616, -3.4], [-1.923, -5.77, -3.4], [-5.77, -5.77, -3.4], [-1.923, 0.0, -2.04], [-5.77, -11.539, -2.04], [-5.77, -7.693, -2.04], [-5.77, 0.0, -2.04], [-9.616, -11.539, -2.04], [-9.616, -7.693, -2.04], [-1.923, -3.846, -2.04], [-5.77, -3.846, -2.04], [-7.693, -3.846, -0.68], [0.0, 0.0, -0.68], [-3.846, -11.539, -0.68], [-3.846, -3.846, -0.68], [-3.846, 0.0, -0.68], [-7.693, -11.539, -0.68], [-7.693, -7.693, -0.68], [-3.846, -7.693, -0.68], [-7.693, -1.923, 0.68], [-3.846, -13.462, 0.68], [-3.846, -9.616, 0.68], [-3.846, -1.923, 0.68], [-7.693, -13.462, 0.68], [-7.693, -9.616, 0.68], [-7.693, -5.77, 0.68], [-3.846, -5.77, 0.68], [-5.77, -5.77, 2.04], [-5.77, -1.923, 2.04], [-9.616, -13.462, 2.04], [-1.923, -5.77, 2.04], [-1.923, -1.923, 2.04], [-5.77, -13.462, 2.04], [-5.77, -9.616, 2.04], [-9.616, -9.616, 2.04], [-5.77, -3.846, 3.4], [-5.77, 0.0, 3.4], [-9.616, -11.539, 3.4], [-1.923, -3.846, 3.4], [-1.923, 0.0, 3.4], [-5.77, -11.539, 3.4], [-5.77, -7.693, 3.4], [-9.616, -7.693, 3.4], [-3.846, -7.693, 4.76], [-3.846, -3.846, 4.76], [-3.846, 0.0, 4.76], [-7.693, -7.693, 4.76], [-7.693, -3.846, 4.76], [0.0, 0.0, 4.76], [-3.846, -11.539, 4.76], [-7.693, -11.539, 4.76], [-3.91, -5.793, 6.078], [-3.956, -1.905, 6.159], [-7.659, -13.418, 6.18], [-7.872, -5.773, 6.09], [-7.788, -1.874, 6.133], [-3.736, -13.498, 6.079], [-3.786, -9.661, 6.135], [-7.645, -9.625, 6.229], [-2.051, -3.549, 7.329], [-1.953, -0.854, 7.273], [-5.896, -5.531, 7.262], [-9.603, -9.872, 7.595], [-9.583, -13.476, 7.573], [-5.967, -1.818, 7.63], [-5.641, -13.889, 7.317], [-2.083, -5.955, 7.533], [-5.632, -9.595, 7.585], [-3.578, -2.154, 8.878], [-5.668, -3.846, 8.893], [-8.273, -2.914, 9.023], [-8.926, -15.376, 8.824], [-6.482, -6.847, 9.024], [-10.603, -11.703, 8.887], [-9.996, -8.061, 8.995], [-5.724, -11.154, 9.339], [-4.627, -8.288, 9.444], [-2.404, -4.424, 9.689], [-4.841, -13.388, 9.529], [-1.515, -0.767, 9.703], [-6.643, -1.472, 10.44], [-9.776, -13.652, 10.482], [-7.429, -4.616, 10.671], [-8.956, -10.529, 10.548], [-8.204, -7.534, 10.72], [-6.859, -12.644, 11.208], [-3.784, -0.397, 11.159], [-4.504, -3.569, 11.222], [-6.112, -9.576, 11.312], [-5.326, -6.578, 11.342], [-3.884, -11.648, 11.614], [-1.597, -2.552, 11.663], [-3.127, -8.61, 11.703], [-2.341, -5.639, 11.864], [-4.639, -14.779, 11.683], [-6.712, -3.035, 12.268], [-9.833, -15.318, 12.199], [-9.037, -12.213, 12.23], [-8.273, -9.165, 12.346], [-7.482, -6.119, 12.418], [-5.388, -1.681, 12.451], [-8.479, -13.965, 12.441], [-7.718, -10.889, 12.517], [-6.143, -4.756, 12.58], [-6.928, -7.819, 12.616], [-6.701, -14.357, 12.854], [-3.622, -2.063, 12.874], [-5.933, -11.284, 12.91], [-4.388, -5.148, 12.982], [-5.157, -8.219, 13.001], [-4.569, -9.944, 13.123], [-5.351, -12.996, 13.079], [-2.283, -0.719, 13.075], [-3.046, -3.808, 13.151], [-3.832, -6.893, 13.199], [-7.448, -1.238, 13.642], [-10.527, -13.525, 13.643], [-8.217, -4.309, 13.723], [-9.768, -10.463, 13.69], [-8.987, -7.41, 13.774], [-5.268, -3.313, 14.291], [-6.036, -6.406, 14.36], [-6.808, -9.489, 14.327], [-7.587, -12.551, 14.261], [-4.509, -0.236, 14.238], [-2.334, -2.318, 14.864], [-3.099, -5.41, 14.936], [-3.866, -8.502, 14.931], [-4.644, -11.563, 14.877], [-5.418, -14.628, 14.846], [-7.474, -2.841, 15.444], [-8.238, -5.933, 15.497], [-9.014, -9.022, 15.491], [-9.79, -12.08, 15.438], [-10.56, -15.148, 15.41], [-6.915, -4.582, 15.695], [-7.68, -7.675, 15.725], [-8.461, -10.75, 15.681], [-9.233, -13.811, 15.641], [-6.153, -1.495, 15.643], [-5.155, -4.967, 16.103], [-5.922, -8.062, 16.122], [-6.697, -11.136, 16.089], [-7.472, -14.195, 16.05], [-4.39, -1.879, 16.055], [-3.832, -3.618, 16.299], [-4.594, -6.714, 16.337], [-5.366, -9.795, 16.324], [-6.142, -12.858, 16.284], [-3.069, -0.538, 16.267], [-8.97, -4.145, 16.87], [-9.734, -7.237, 16.904], [-10.505, -10.31, 16.889], [-11.279, -13.372, 16.847], [-8.203, -1.058, 16.833], [-6.035, -3.148, 17.446], [-6.797, -6.241, 17.484], [-7.569, -9.325, 17.493], [-8.346, -12.386, 17.46], [-5.271, -0.066, 17.432], [-3.101, -2.153, 18.032], [-3.859, -5.245, 18.066], [-4.626, -8.332, 18.089], [-5.404, -11.4, 18.071], [-6.183, -14.462, 18.037], [-8.236, -2.683, 18.595], [-8.998, -5.774, 18.637], [-9.768, -8.851, 18.662], [-10.546, -11.912, 18.635], [-11.318, -14.98, 18.594], [-7.676, -4.426, 18.838], [-8.439, -7.513, 18.877], [-9.214, -10.579, 18.876], [-9.993, -13.639, 18.834], [-6.913, -1.331, 18.81], [-5.916, -4.809, 19.242], [-6.68, -7.894, 19.281], [-7.455, -10.962, 19.282], [-8.239, -14.023, 19.234], [-5.161, -1.716, 19.211], [-4.6, -3.458, 19.44], [-5.356, -6.547, 19.481], [-6.124, -9.629, 19.506], [-6.907, -12.687, 19.471], [-3.841, -0.369, 19.434], [-2.04, -3.988, 20.006], [-2.793, -7.072, 20.071], [-3.564, -10.142, 20.088], [-4.351, -13.202, 20.031], [-1.273, -0.895, 19.974], [-6.802, -2.989, 20.595], [-7.564, -6.076, 20.644], [-8.324, -9.155, 20.692], [-9.113, -12.216, 20.672], [-9.884, -15.284, 20.609]]}, "structure_relaxed_in_r2scan": {"lattice_angstrom": [[-7.693, 0.0, 0.0], [-3.846, -15.386, 0.0], [0.581, -2.941, 35.661]], "species": ["Ta", "Ta", "Ta", "Ta", "Ta", "B", "B", "B", "B", "B", "B", "B", "B", "B", "B", "B", "B", "B", "B", "B", "B", "B", "B", "B", "B", "Ta", "Ta", "Ta", "Ta", "Ta", "Ta", "Ta", "Ta", "Ta", "Ta", "Ta", "Ta", "Ta", "Ta", "Ta", "Si", "Si", "Si", "Si", "Si", "Si", "Si", "Si", "Si", "Si", "Si", "Si", "Si", "Si", "Si", "Si", "Si", "Si", "Si", "Si", "Si", "Si", "Si", "Si", "Si", "Si", "Si", "Si", "Si", "Si", "Si", "Si", "Si", "Si", "Si", "Si", "Si", "Si", "Si", "Si", "Si", "Si", "Si", "Si", "Si", "Si", "Si", "Si", "Si", "Si", "Si", "Si", "Si", "Si", "Si", "Si", "Si", "Si", "Si", "Si", "Si", "Si", "Si", "Si", "Si", "Si", "Si", "Si", "Si", "Si", "Si", "Si", "Si", "Si", "Si", "Si", "Si", "Si", "Si", "Si", "Si", "Si", "Si", "Si", "Si", "Si", "Si", "Si", "Si", "Si", "Si", "Si", "Si", "Si", "Si", "Si", "Si", "Si", "Si", "Si", "Si", "Si", "Si", "Si", "Si", "Si", "Si", "Si", "Si", "Si", "Si", "Si", "Si", "Si", "Ta", "Si", "Si", "Si", "Si", "Si", "Si", "Si", "Si", "Si", "Si", "Si", "Ta", "Ta", "Ta", "Ta", "Ta", "Ta", "Ta", "Ta", "Ta", "Ta", "Ta", "Ta", "Ta", "Ta", "Ta", "B", "B", "B", "B", "B", "B", "B", "B", "B", "B", "B", "B", "B", "B", "B", "B", "B", "B", "B", "B", "Ta", "Ta", "Ta", "Ta", "Ta", "Ta", "Ta", "Ta", "Ta", "Ta", "Ta", "Ta", "Ta", "Ta", "Ta", "B", "B", "B", "B", "B", "B", "B", "B", "B", "B", "B", "B", "B", "B", "B", "B", "B", "B", "B", "B", "Ta", "Ta", "Ta", "Ta", "Ta", "Ta", "Ta", "Ta", "Ta", "Ta", "Ta", "Ta", "Ta", "Ta", "Ta", "B", "B", "B", "B", "B", "B", "B", "B", "B", "B", "B", "B", "B", "B", "B", "B", "B", "B", "B", "B", "Ta", "Ta", "Ta", "Ta", "Ta", "Ta", "Ta", "Ta", "Ta", "Ta"], "cartesian_positions_angstrom": [[-8.276, -14.469, -14.504], [-5.163, -2.159, -14.473], [-5.926, -5.257, -14.42], [-7.494, -11.379, -14.464], [-6.705, -8.337, -14.396], [-5.697, -15.018, -13.96], [-4.958, -11.911, -13.932], [-2.62, -2.698, -13.9], [-4.188, -8.858, -13.84], [-3.387, -5.783, -13.834], [-4.402, -13.648, -13.711], [-3.621, -10.561, -13.674], [-1.318, -1.355, -13.677], [-2.066, -4.443, -13.632], [-2.833, -7.499, -13.583], [-7.228, -1.734, -13.303], [-10.319, -14.047, -13.304], [-7.985, -4.831, -13.228], [-9.549, -10.959, -13.236], [-8.769, -7.9, -13.182], [-6.632, -3.449, -13.05], [-5.902, -0.364, -13.077], [-8.99, -12.688, -13.072], [-8.227, -9.647, -13.017], [-7.374, -6.559, -12.98], [-6.517, -13.237, -12.67], [-3.385, -0.879, -12.574], [-4.085, -3.951, -12.459], [-4.897, -7.084, -12.413], [-5.653, -10.17, -12.43], [-3.5, -12.229, -12.036], [-4.251, -15.303, -12.015], [-1.11, -2.994, -12.018], [-2.702, -9.201, -11.885], [-1.861, -6.062, -11.906], [-5.877, -1.97, -11.42], [-6.632, -5.051, -11.356], [-9.062, -14.25, -11.35], [-7.515, -8.265, -11.257], [-8.224, -11.292, -11.304], [-5.771, -12.227, -10.574], [-6.518, -14.736, -10.557], [-3.494, -2.271, -10.436], [-4.145, -5.541, -10.411], [-5.049, -8.357, -10.117], [-3.904, -10.569, -9.991], [-7.87, -1.652, -9.924], [-3.619, -13.804, -9.931], [-8.005, -6.364, -9.657], [-6.519, -10.217, -9.52], [-9.38, -9.495, -9.287], [-9.241, -13.411, -8.88], [-5.724, -1.794, -8.805], [-2.369, -5.82, -8.81], [-5.938, -5.523, -8.744], [-2.052, -2.021, -8.635], [-5.564, -13.613, -8.595], [-9.62, -11.418, -7.701], [-5.621, -7.603, -7.693], [-9.643, -7.789, -7.563], [-5.856, -11.5, -7.491], [-9.489, -15.275, -7.458], [-1.991, -3.964, -7.404], [-5.814, -3.67, -7.4], [-1.9, -0.116, -7.266], [-3.836, -0.004, -6.024], [-7.772, -11.52, -6.145], [-7.626, -7.725, -6.255], [0.107, -0.009, -6.087], [-3.839, -11.488, -6.204], [-3.828, -7.719, -6.143], [-3.893, -3.842, -6.07], [-7.734, -3.852, -6.086], [-7.693, -13.462, -4.76], [-7.693, -9.616, -4.76], [-7.693, -5.77, -4.76], [-3.846, -13.462, -4.76], [-3.846, -9.616, -4.76], [-3.846, -5.77, -4.76], [-3.846, -1.923, -4.76], [-7.693, -1.923, -4.76], [-1.923, -1.923, -3.4], [-5.77, -13.462, -3.4], [-5.77, -9.616, -3.4], [-5.77, -1.923, -3.4], [-9.616, -13.462, -3.4], [-9.616, -9.616, -3.4], [-1.923, -5.77, -3.4], [-5.77, -5.77, -3.4], [-1.923, 0.0, -2.04], [-5.77, -11.539, -2.04], [-5.77, -7.693, -2.04], [-5.77, 0.0, -2.04], [-9.616, -11.539, -2.04], [-9.616, -7.693, -2.04], [-1.923, -3.846, -2.04], [-5.77, -3.846, -2.04], [-7.693, -3.846, -0.68], [0.0, 0.0, -0.68], [-3.846, -11.539, -0.68], [-3.846, -3.846, -0.68], [-3.846, 0.0, -0.68], [-7.693, -11.539, -0.68], [-7.693, -7.693, -0.68], [-3.846, -7.693, -0.68], [-7.693, -1.923, 0.68], [-3.846, -13.462, 0.68], [-3.846, -9.616, 0.68], [-3.846, -1.923, 0.68], [-7.693, -13.462, 0.68], [-7.693, -9.616, 0.68], [-7.693, -5.77, 0.68], [-3.846, -5.77, 0.68], [-5.77, -5.77, 2.04], [-5.77, -1.923, 2.04], [-9.616, -13.462, 2.04], [-1.923, -5.77, 2.04], [-1.923, -1.923, 2.04], [-5.77, -13.462, 2.04], [-5.77, -9.616, 2.04], [-9.616, -9.616, 2.04], [-5.77, -3.846, 3.4], [-5.77, 0.0, 3.4], [-9.616, -11.539, 3.4], [-1.923, -3.846, 3.4], [-1.923, 0.0, 3.4], [-5.77, -11.539, 3.4], [-5.77, -7.693, 3.4], [-9.616, -7.693, 3.4], [-3.846, -7.693, 4.76], [-3.846, -3.846, 4.76], [-3.846, 0.0, 4.76], [-7.693, -7.693, 4.76], [-7.693, -3.846, 4.76], [0.0, 0.0, 4.76], [-3.846, -11.539, 4.76], [-7.693, -11.539, 4.76], [-3.842, -5.789, 6.089], [-3.848, -1.932, 6.194], [-7.658, -13.409, 6.186], [-7.868, -5.771, 6.096], [-7.781, -1.875, 6.131], [-3.715, -13.493, 6.071], [-3.803, -9.667, 6.134], [-7.65, -9.617, 6.215], [-2.031, -3.626, 7.365], [-1.933, -0.812, 7.276], [-5.854, -5.479, 7.218], [-9.621, -9.852, 7.581], [-9.586, -13.486, 7.599], [-5.981, -1.777, 7.659], [-5.618, -13.853, 7.328], [-2.041, -6.021, 7.606], [-5.659, -9.626, 7.589], [-3.585, -2.158, 8.901], [-5.707, -3.834, 8.902], [-8.237, -2.915, 8.99], [-8.898, -15.376, 8.884], [-6.509, -6.653, 9.058], [-10.571, -11.72, 8.887], [-10.039, -8.069, 9.02], [-6.133, -11.124, 9.338], [-4.724, -8.289, 9.437], [-2.398, -4.418, 9.706], [-4.833, -13.308, 9.53], [-1.51, -0.764, 9.683], [-6.637, -1.495, 10.445], [-9.792, -13.669, 10.514], [-7.442, -4.617, 10.686], [-8.874, -10.596, 10.549], [-8.182, -7.576, 10.719], [-6.862, -12.679, 11.249], [-3.792, -0.421, 11.202], [-4.517, -3.571, 11.252], [-6.115, -9.59, 11.375], [-5.31, -6.607, 11.378], [-3.856, -11.651, 11.612], [-1.587, -2.54, 11.673], [-3.107, -8.619, 11.658], [-2.313, -5.665, 11.87], [-4.622, -14.793, 11.676], [-6.704, -3.053, 12.289], [-9.849, -15.348, 12.227], [-9.043, -12.244, 12.246], [-8.282, -9.206, 12.351], [-7.474, -6.145, 12.416], [-5.383, -1.696, 12.466], [-8.488, -13.984, 12.451], [-7.7, -10.914, 12.542], [-6.144, -4.771, 12.582], [-6.917, -7.825, 12.626], [-6.692, -14.382, 12.877], [-3.619, -2.077, 12.894], [-5.913, -11.31, 12.923], [-4.37, -5.17, 12.982], [-5.12, -8.23, 13.012], [-4.555, -9.948, 13.134], [-5.348, -13.005, 13.097], [-2.283, -0.724, 13.098], [-3.048, -3.823, 13.147], [-3.826, -6.913, 13.202], [-7.451, -1.258, 13.656], [-10.528, -13.547, 13.654], [-8.214, -4.329, 13.734], [-9.762, -10.491, 13.688], [-8.983, -7.437, 13.777], [-5.267, -3.333, 14.304], [-6.031, -6.422, 14.375], [-6.798, -9.504, 14.341], [-7.584, -12.563, 14.285], [-4.514, -0.254, 14.261], [-2.319, -2.335, 14.871], [-3.081, -5.427, 14.935], [-3.838, -8.516, 14.93], [-4.623, -11.574, 14.881], [-5.396, -14.647, 14.854], [-7.473, -2.87, 15.449], [-8.235, -5.966, 15.497], [-9.013, -9.058, 15.493], [-9.786, -12.111, 15.446], [-10.564, -15.178, 15.423], [-6.907, -4.604, 15.699], [-7.67, -7.693, 15.727], [-8.45, -10.769, 15.683], [-9.223, -13.827, 15.645], [-6.144, -1.517, 15.652], [-5.142, -4.988, 16.105], [-5.907, -8.084, 16.125], [-6.686, -11.16, 16.096], [-7.462, -14.218, 16.059], [-4.378, -1.898, 16.065], [-3.804, -3.631, 16.296], [-4.568, -6.725, 16.336], [-5.337, -9.806, 16.323], [-6.114, -12.869, 16.282], [-3.046, -0.55, 16.267], [-8.968, -4.181, 16.866], [-9.731, -7.273, 16.901], [-10.503, -10.344, 16.891], [-11.282, -13.404, 16.853], [-8.207, -1.091, 16.841], [-6.018, -3.176, 17.436], [-6.783, -6.267, 17.482], [-7.553, -9.35, 17.493], [-8.327, -12.412, 17.457], [-5.258, -0.094, 17.425], [-3.07, -2.171, 18.028], [-3.83, -5.263, 18.057], [-4.594, -8.356, 18.082], [-5.374, -11.42, 18.061], [-6.151, -14.481, 18.031], [-8.228, -2.724, 18.587], [-8.99, -5.817, 18.626], [-9.759, -8.896, 18.651], [-10.537, -11.958, 18.629], [-11.313, -15.02, 18.59], [-7.657, -4.453, 18.828], [-8.415, -7.544, 18.861], [-9.19, -10.611, 18.861], [-9.973, -13.673, 18.819], [-6.9, -1.361, 18.804], [-5.895, -4.839, 19.23], [-6.658, -7.928, 19.264], [-7.431, -10.995, 19.268], [-8.219, -14.058, 19.229], [-5.144, -1.745, 19.202], [-4.572, -3.475, 19.426], [-5.326, -6.566, 19.466], [-6.09, -9.652, 19.486], [-6.872, -12.708, 19.459], [-3.805, -0.391, 19.422], [-2.028, -4.024, 19.994], [-2.782, -7.115, 20.045], [-3.551, -10.188, 20.068], [-4.334, -13.243, 20.029], [-1.26, -0.933, 19.976], [-6.771, -3.025, 20.58], [-7.534, -6.115, 20.621], [-8.287, -9.194, 20.658], [-9.075, -12.258, 20.642], [-9.855, -15.319, 20.587]]}}, {"contact_face": "(001)", "contact_strains_percent": [5.7, -1.1], "area_angstrom2": 118.4, "formula": "B88Si137Ta78", "electron_barrier_eV": 0.49, "hole_barrier_eV": 0.63, "interface_energy_J_per_m2": 1.93, "k_mesh": [4, 2, 1], "largest_force_eV_per_angstrom": 0.05, "relaxation_settled": true, "thickest_mixed_layer_angstrom": 0.4, "contact_atoms": 166, "contact_atoms_over_3.6_angstrom_from_the_semiconductors": 104, "structure_from_the_learned_potential": {"lattice_angstrom": [[-7.693, 0.0, 0.0], [-3.846, -15.386, 0.0], [0.858, 5.032, 38.419]], "species": ["Ta", "Ta", "Ta", "Ta", "Ta", "Ta", "Ta", "Ta", "Ta", "Ta", "Ta", "B", "B", "B", "B", "B", "B", "B", "B", "B", "B", "B", "B", "B", "B", "B", "B", "B", "B", "B", "B", "B", "B", "Ta", "Ta", "Ta", "Ta", "Ta", "Ta", "Ta", "Ta", "Ta", "Ta", "Ta", "Si", "Si", "Si", "Si", "Si", "Si", "Si", "Si", "Ta", "Si", "Si", "Si", "Si", "Si", "Si", "Si", "Si", "Si", "Si", "Si", "Si", "Si", "Si", "Si", "Si", "Si", "Si", "Si", "Si", "Si", "Si", "Si", "Si", "Si", "Si", "Si", "Si", "Si", "Si", "Si", "Si", "Si", "Si", "Si", "Si", "Si", "Si", "Si", "Si", "Si", "Si", "Si", "Si", "Si", "Si", "Si", "Si", "Si", "Si", "Si", "Si", "Si", "Si", "Si", "Si", "Si", "Si", "Si", "Si", "Si", "Si", "Si", "Si", "Si", "Si", "Si", "Si", "Si", "Si", "Si", "Si", "Si", "Si", "Si", "Si", "Si", "Si", "Si", "Si", "Si", "Si", "Si", "Si", "Si", "Si", "Si", "Si", "Si", "Si", "Si", "Si", "Si", "Si", "Si", "Si", "Si", "Si", "Si", "Si", "Si", "Si", "Si", "Si", "Si", "Si", "Si", "Si", "Si", "Si", "Si", "Si", "Si", "Si", "Si", "Si", "Si", "Si", "Si", "Si", "Si", "Si", "Si", "Si", "Si", "Si", "Si", "Si", "Si", "Ta", "Ta", "Ta", "Ta", "Ta", "Ta", "Ta", "Ta", "Ta", "Ta", "Ta", "B", "B", "B", "B", "B", "B", "B", "B", "B", "B", "B", "B", "B", "B", "B", "B", "B", "B", "B", "B", "B", "B", "Ta", "Ta", "Ta", "Ta", "Ta", "Ta", "Ta", "Ta", "Ta", "Ta", "Ta", "Ta", "Ta", "Ta", "Ta", "Ta", "Ta", "Ta", "Ta", "Ta", "Ta", "Ta", "B", "B", "B", "B", "B", "B", "B", "B", "B", "B", "B", "B", "B", "B", "B", "B", "B", "B", "B", "B", "B", "B", "Ta", "Ta", "Ta", "Ta", "Ta", "Ta", "Ta", "Ta", "Ta", "Ta", "Ta", "B", "B", "B", "B", "B", "B", "B", "B", "B", "B", "B", "B", "B", "B", "B", "B", "B", "B", "B", "B", "B", "B", "Ta", "Ta", "Ta", "Ta", "Ta", "Ta", "Ta", "Ta", "Ta", "Ta", "Ta"], "cartesian_positions_angstrom": [[-3.275, -2.478, -15.717], [-1.879, -5.288, -15.707], [-6.44, -3.876, -15.713], [-8.524, -15.048, -15.693], [-7.835, -1.07, -15.697], [-5.061, -6.682, -15.682], [-5.384, -13.656, -15.664], [-9.93, -12.245, -15.653], [-6.799, -10.867, -15.65], [-3.642, -9.47, -15.647], [-8.186, -8.065, -15.65], [-5.57, -1.774, -15.042], [-4.187, -4.583, -15.013], [-10.791, -14.352, -14.974], [-0.992, -3.168, -14.978], [-2.406, -0.381, -14.954], [-2.775, -7.373, -14.945], [-7.3, -5.954, -14.943], [-5.934, -8.778, -14.931], [-7.657, -12.967, -14.918], [-4.507, -11.555, -14.906], [-9.07, -10.156, -14.902], [-4.876, -3.171, -14.06], [-3.498, -5.988, -14.049], [-6.259, -0.364, -14.036], [-3.8, -12.978, -14.0], [-7.981, -4.55, -13.99], [-8.359, -11.555, -13.957], [-6.616, -7.34, -13.97], [-6.969, -14.387, -13.962], [-9.773, -8.742, -13.946], [-1.705, -1.792, -13.947], [-5.247, -10.179, -13.922], [-2.591, -3.936, -13.297], [-4.041, -1.147, -13.249], [-7.087, -2.41, -13.2], [-6.088, -12.296, -13.173], [-9.238, -13.649, -13.176], [-4.624, -15.081, -13.178], [-5.694, -5.199, -13.174], [-4.403, -8.111, -13.154], [-8.837, -6.608, -13.146], [-7.519, -9.449, -13.098], [-2.937, -10.828, -13.04], [-3.428, -6.106, -11.906], [-6.065, -0.322, -11.895], [-3.862, -12.862, -11.852], [-6.8, -14.72, -11.81], [-9.78, -8.541, -11.789], [-8.126, -4.224, -11.787], [-6.538, -7.462, -11.79], [-8.268, -11.565, -11.724], [-1.973, -1.935, -11.494], [-4.285, -3.717, -11.331], [-3.702, -9.852, -10.624], [-7.608, -9.594, -10.413], [-4.221, -1.595, -10.352], [-7.688, -5.943, -10.314], [-7.661, -1.014, -10.262], [-7.696, -13.311, -10.213], [-3.871, -14.028, -9.845], [-3.822, -5.422, -9.771], [-5.649, -9.654, -9.082], [-9.568, -9.628, -9.042], [-2.036, -1.906, -8.922], [-5.933, -1.807, -8.796], [-5.861, -5.78, -8.79], [-9.57, -13.504, -8.763], [-1.812, -5.798, -8.74], [-5.831, -13.426, -8.746], [-5.758, -7.773, -7.558], [-9.569, -11.499, -7.536], [-5.704, -11.461, -7.51], [-9.608, -7.778, -7.512], [-1.896, -3.809, -7.483], [-5.836, -3.809, -7.495], [-2.003, -0.023, -7.482], [-9.604, -15.367, -7.365], [-3.848, -0.013, -6.057], [-7.653, -11.514, -6.149], [-7.677, -7.734, -6.151], [-0.052, 0.004, -6.115], [-3.795, -11.524, -6.137], [-3.847, -7.711, -6.15], [-3.863, -3.84, -6.151], [-7.706, -3.82, -6.091], [-7.693, -13.462, -4.76], [-7.693, -9.616, -4.76], [-7.693, -5.77, -4.76], [-3.846, -13.462, -4.76], [-3.846, -9.616, -4.76], [-3.846, -5.77, -4.76], [-3.846, -1.923, -4.76], [-7.693, -1.923, -4.76], [-1.923, -1.923, -3.4], [-5.77, -13.462, -3.4], [-5.77, -9.616, -3.4], [-5.77, -1.923, -3.4], [-9.616, -13.462, -3.4], [-9.616, -9.616, -3.4], [-1.923, -5.77, -3.4], [-5.77, -5.77, -3.4], [-1.923, 0.0, -2.04], [-5.77, -11.539, -2.04], [-5.77, -7.693, -2.04], [-5.77, 0.0, -2.04], [-9.616, -11.539, -2.04], [-9.616, -7.693, -2.04], [-1.923, -3.846, -2.04], [-5.77, -3.846, -2.04], [-7.693, -3.846, -0.68], [0.0, 0.0, -0.68], [-3.846, -11.539, -0.68], [-3.846, -3.846, -0.68], [-3.846, 0.0, -0.68], [-7.693, -11.539, -0.68], [-7.693, -7.693, -0.68], [-3.846, -7.693, -0.68], [-7.693, -1.923, 0.68], [-3.846, -13.462, 0.68], [-3.846, -9.616, 0.68], [-3.846, -1.923, 0.68], [-7.693, -13.462, 0.68], [-7.693, -9.616, 0.68], [-7.693, -5.77, 0.68], [-3.846, -5.77, 0.68], [-5.77, -5.77, 2.04], [-5.77, -1.923, 2.04], [-9.616, -13.462, 2.04], [-1.923, -5.77, 2.04], [-1.923, -1.923, 2.04], [-5.77, -13.462, 2.04], [-5.77, -9.616, 2.04], [-9.616, -9.616, 2.04], [-5.77, -3.846, 3.4], [-5.77, 0.0, 3.4], [-9.616, -11.539, 3.4], [-1.923, -3.846, 3.4], [-1.923, 0.0, 3.4], [-5.77, -11.539, 3.4], [-5.77, -7.693, 3.4], [-9.616, -7.693, 3.4], [-3.846, -7.693, 4.76], [-3.846, -3.846, 4.76], [-3.846, 0.0, 4.76], [-7.693, -7.693, 4.76], [-7.693, -3.846, 4.76], [0.0, 0.0, 4.76], [-3.846, -11.539, 4.76], [-7.693, -11.539, 4.76], [-3.78, -5.802, 6.086], [-3.82, -1.899, 6.11], [-7.726, -13.468, 6.057], [-7.618, -5.723, 6.194], [-7.613, -1.962, 6.174], [-3.893, -13.464, 6.124], [-3.964, -9.599, 6.141], [-7.759, -9.627, 6.133], [-1.907, -5.804, 7.518], [-9.727, -9.701, 7.465], [-5.878, -13.364, 7.457], [-9.604, -13.58, 7.425], [-1.894, -1.917, 7.474], [-5.884, -9.532, 7.578], [-5.603, -5.683, 7.535], [-5.657, -2.013, 7.58], [-10.265, -11.738, 8.688], [-2.688, -3.853, 8.704], [-9.178, -15.432, 8.836], [-5.334, -15.264, 8.744], [-9.17, -7.791, 8.831], [-5.588, -7.563, 8.904], [-6.37, -11.482, 8.839], [-5.246, -3.855, 9.056], [-7.832, -13.52, 10.145], [-7.223, 0.38, 10.159], [-7.407, -6.528, 10.146], [-3.286, -7.953, 10.19], [-4.555, -12.049, 10.171], [-8.995, -10.643, 10.238], [-2.862, -1.008, 10.217], [-8.683, -3.665, 10.229], [-3.499, -3.112, 11.439], [-6.562, -4.419, 11.463], [-6.909, -11.422, 11.497], [-3.778, -10.02, 11.602], [-10.085, -12.808, 11.469], [-4.931, -0.237, 11.513], [-5.598, -14.24, 11.463], [-2.102, -5.834, 11.53], [-5.278, -7.236, 11.542], [-8.43, -8.593, 11.519], [-8.06, -1.634, 11.597], [-4.364, -5.159, 12.31], [-6.105, -9.321, 12.296], [-5.754, -2.335, 12.289], [-7.846, -13.526, 12.319], [-7.15, 0.468, 12.332], [-7.506, -6.517, 12.327], [-2.949, -7.918, 12.351], [-4.702, -12.126, 12.337], [-9.236, -10.731, 12.356], [-1.234, -3.745, 12.334], [-2.625, -0.95, 12.334], [-5.056, -3.74, 13.276], [-8.198, -5.129, 13.272], [-5.397, -10.718, 13.308], [-8.533, -12.126, 13.296], [-4.003, -13.526, 13.267], [-3.668, -6.53, 13.303], [-6.458, -0.941, 13.308], [-3.315, 0.455, 13.288], [-9.933, -9.317, 13.324], [-6.817, -7.93, 13.304], [-1.939, -2.351, 13.294], [-3.12, -11.433, 14.02], [-9.419, -14.225, 14.014], [-2.79, -4.438, 14.014], [-7.669, -10.026, 14.026], [-6.275, -12.827, 14.013], [-4.186, -1.654, 14.01], [-9.071, -7.217, 14.027], [-5.94, -5.825, 14.03], [-7.328, -3.044, 14.015], [-4.53, -8.622, 14.038], [-1.045, -0.237, 14.012], [-9.948, -9.327, 15.842], [-6.802, -7.926, 15.843], [-3.658, -6.526, 15.845], [-4.003, -13.526, 15.831], [-8.544, -12.126, 15.836], [-5.399, -10.725, 15.835], [-1.909, -2.336, 15.834], [-6.457, -0.94, 15.828], [-3.31, 0.459, 15.831], [-8.208, -5.131, 15.842], [-5.059, -3.736, 15.838], [-9.078, -7.228, 16.542], [-5.933, -5.831, 16.543], [-2.786, -4.433, 16.539], [-3.13, -11.426, 16.53], [-7.675, -10.026, 16.534], [-4.53, -8.626, 16.541], [-1.035, -0.24, 16.526], [-9.426, -14.227, 16.524], [-6.276, -12.825, 16.524], [-7.332, -3.036, 16.534], [-4.184, -1.639, 16.529], [-8.377, -8.626, 17.498], [-5.232, -7.228, 17.502], [-2.086, -5.83, 17.503], [-10.125, -12.827, 17.484], [-6.976, -11.425, 17.488], [-3.831, -10.026, 17.495], [-8.03, -1.64, 17.491], [-4.883, -0.242, 17.485], [-5.58, -14.226, 17.482], [-6.634, -4.434, 17.5], [-3.485, -3.038, 17.494], [-6.101, -9.326, 18.382], [-2.957, -7.926, 18.387], [-7.504, -6.529, 18.39], [-7.849, -13.529, 18.368], [-4.702, -12.127, 18.372], [-9.249, -10.725, 18.376], [-5.755, -2.342, 18.379], [-2.605, -0.943, 18.374], [-7.152, 0.456, 18.37], [-4.357, -5.133, 18.389], [-1.209, -3.737, 18.386], [-8.376, -8.624, 19.271], [-5.232, -7.228, 19.278], [-2.086, -5.831, 19.281], [-10.126, -12.827, 19.254], [-6.974, -11.425, 19.258], [-3.831, -10.025, 19.267], [-8.03, -1.642, 19.266], [-4.883, -0.243, 19.256], [-5.578, -14.227, 19.253], [-6.633, -4.434, 19.278], [-3.485, -3.04, 19.271], [-7.676, -10.026, 20.225], [-4.531, -8.627, 20.236], [-9.077, -7.227, 20.242], [-9.426, -14.228, 20.212], [-6.277, -12.827, 20.212], [-3.13, -11.426, 20.22], [-7.33, -3.038, 20.238], [-4.182, -1.642, 20.225], [-1.034, -0.242, 20.219], [-5.933, -5.832, 20.243], [-2.786, -4.435, 20.243], [-6.803, -7.925, 20.937], [-3.662, -6.529, 20.942], [-8.204, -5.128, 20.942], [-8.551, -12.126, 20.898], [-5.402, -10.727, 20.918], [-9.949, -9.322, 20.922], [-6.452, -0.942, 20.915], [-3.305, 0.456, 20.901], [-4.002, -13.528, 20.906], [-5.056, -3.738, 20.937], [-1.91, -2.342, 20.926]]}, "structure_relaxed_in_r2scan": {"lattice_angstrom": [[-7.693, 0.0, 0.0], [-3.846, -15.386, 0.0], [0.871, 5.043, 38.464]], "species": ["Ta", "Ta", "Ta", "Ta", "Ta", "Ta", "Ta", "Ta", "Ta", "Ta", "Ta", "B", "B", "B", "B", "B", "B", "B", "B", "B", "B", "B", "B", "B", "B", "B", "B", "B", "B", "B", "B", "B", "B", "Ta", "Ta", "Ta", "Ta", "Ta", "Ta", "Ta", "Ta", "Ta", "Ta", "Ta", "Si", "Si", "Si", "Si", "Si", "Si", "Si", "Si", "Ta", "Si", "Si", "Si", "Si", "Si", "Si", "Si", "Si", "Si", "Si", "Si", "Si", "Si", "Si", "Si", "Si", "Si", "Si", "Si", "Si", "Si", "Si", "Si", "Si", "Si", "Si", "Si", "Si", "Si", "Si", "Si", "Si", "Si", "Si", "Si", "Si", "Si", "Si", "Si", "Si", "Si", "Si", "Si", "Si", "Si", "Si", "Si", "Si", "Si", "Si", "Si", "Si", "Si", "Si", "Si", "Si", "Si", "Si", "Si", "Si", "Si", "Si", "Si", "Si", "Si", "Si", "Si", "Si", "Si", "Si", "Si", "Si", "Si", "Si", "Si", "Si", "Si", "Si", "Si", "Si", "Si", "Si", "Si", "Si", "Si", "Si", "Si", "Si", "Si", "Si", "Si", "Si", "Si", "Si", "Si", "Si", "Si", "Si", "Si", "Si", "Si", "Si", "Si", "Si", "Si", "Si", "Si", "Si", "Si", "Si", "Si", "Si", "Si", "Si", "Si", "Si", "Si", "Si", "Si", "Si", "Si", "Si", "Si", "Si", "Si", "Si", "Si", "Si", "Si", "Ta", "Ta", "Ta", "Ta", "Ta", "Ta", "Ta", "Ta", "Ta", "Ta", "Ta", "B", "B", "B", "B", "B", "B", "B", "B", "B", "B", "B", "B", "B", "B", "B", "B", "B", "B", "B", "B", "B", "B", "Ta", "Ta", "Ta", "Ta", "Ta", "Ta", "Ta", "Ta", "Ta", "Ta", "Ta", "Ta", "Ta", "Ta", "Ta", "Ta", "Ta", "Ta", "Ta", "Ta", "Ta", "Ta", "B", "B", "B", "B", "B", "B", "B", "B", "B", "B", "B", "B", "B", "B", "B", "B", "B", "B", "B", "B", "B", "B", "Ta", "Ta", "Ta", "Ta", "Ta", "Ta", "Ta", "Ta", "Ta", "Ta", "Ta", "B", "B", "B", "B", "B", "B", "B", "B", "B", "B", "B", "B", "B", "B", "B", "B", "B", "B", "B", "B", "B", "B", "Ta", "Ta", "Ta", "Ta", "Ta", "Ta", "Ta", "Ta", "Ta", "Ta", "Ta"], "cartesian_positions_angstrom": [[-3.298, -2.48, -15.732], [-1.892, -5.292, -15.725], [-6.45, -3.879, -15.725], [-8.53, -15.053, -15.71], [-7.852, -1.076, -15.722], [-5.071, -6.688, -15.698], [-5.402, -13.663, -15.683], [-9.942, -12.264, -15.67], [-6.808, -10.869, -15.649], [-3.673, -9.479, -15.646], [-8.195, -8.062, -15.674], [-5.584, -1.785, -15.056], [-4.206, -4.588, -15.019], [-10.796, -14.359, -14.984], [-1.004, -3.172, -15.002], [-2.422, -0.394, -14.972], [-2.793, -7.373, -14.95], [-7.302, -5.959, -14.962], [-5.947, -8.785, -14.93], [-7.665, -12.976, -14.928], [-4.525, -11.564, -14.903], [-9.09, -10.159, -14.912], [-4.895, -3.173, -14.081], [-3.51, -5.996, -14.052], [-6.257, -0.37, -14.039], [-3.814, -12.975, -14.002], [-8.002, -4.546, -13.998], [-8.395, -11.559, -13.943], [-6.619, -7.349, -13.99], [-6.974, -14.4, -13.98], [-9.791, -8.747, -13.954], [-1.72, -1.803, -13.973], [-5.262, -10.19, -13.922], [-2.595, -3.927, -13.32], [-4.06, -1.161, -13.261], [-7.109, -2.404, -13.203], [-6.102, -12.296, -13.178], [-9.246, -13.663, -13.18], [-4.641, -15.103, -13.234], [-5.697, -5.207, -13.182], [-4.429, -8.113, -13.139], [-8.828, -6.602, -13.155], [-7.561, -9.438, -13.105], [-2.941, -10.838, -13.032], [-3.394, -6.089, -11.901], [-6.058, -0.327, -11.853], [-3.896, -12.903, -11.846], [-6.769, -14.746, -11.815], [-9.802, -8.508, -11.782], [-8.158, -4.226, -11.778], [-6.567, -7.475, -11.768], [-8.26, -11.504, -11.706], [-1.992, -1.948, -11.51], [-4.262, -3.75, -11.305], [-3.686, -9.838, -10.601], [-7.627, -9.514, -10.384], [-4.252, -1.536, -10.425], [-7.74, -5.963, -10.32], [-7.668, -0.992, -10.21], [-7.657, -13.295, -10.265], [-3.865, -14.013, -9.813], [-3.821, -5.442, -9.76], [-5.647, -9.644, -9.08], [-9.575, -9.619, -9.011], [-2.03, -1.91, -8.916], [-5.921, -1.84, -8.821], [-5.881, -5.794, -8.813], [-9.541, -13.486, -8.786], [-1.816, -5.804, -8.707], [-5.823, -13.409, -8.736], [-5.759, -7.771, -7.559], [-9.561, -11.495, -7.53], [-5.71, -11.447, -7.508], [-9.61, -7.782, -7.491], [-1.893, -3.807, -7.472], [-5.825, -3.826, -7.506], [-1.999, -0.021, -7.484], [-9.593, -15.379, -7.399], [-3.847, -0.013, -6.063], [-7.654, -11.517, -6.14], [-7.673, -7.736, -6.146], [-0.038, 0.005, -6.124], [-3.797, -11.526, -6.139], [-3.853, -7.707, -6.144], [-3.86, -3.843, -6.147], [-7.697, -3.819, -6.093], [-7.693, -13.462, -4.76], [-7.693, -9.616, -4.76], [-7.693, -5.77, -4.76], [-3.846, -13.462, -4.76], [-3.846, -9.616, -4.76], [-3.846, -5.77, -4.76], [-3.846, -1.923, -4.76], [-7.693, -1.923, -4.76], [-1.923, -1.923, -3.4], [-5.77, -13.462, -3.4], [-5.77, -9.616, -3.4], [-5.77, -1.923, -3.4], [-9.616, -13.462, -3.4], [-9.616, -9.616, -3.4], [-1.923, -5.77, -3.4], [-5.77, -5.77, -3.4], [-1.923, 0.0, -2.04], [-5.77, -11.539, -2.04], [-5.77, -7.693, -2.04], [-5.77, 0.0, -2.04], [-9.616, -11.539, -2.04], [-9.616, -7.693, -2.04], [-1.923, -3.846, -2.04], [-5.77, -3.846, -2.04], [-7.693, -3.846, -0.68], [0.0, 0.0, -0.68], [-3.846, -11.539, -0.68], [-3.846, -3.846, -0.68], [-3.846, 0.0, -0.68], [-7.693, -11.539, -0.68], [-7.693, -7.693, -0.68], [-3.846, -7.693, -0.68], [-7.693, -1.923, 0.68], [-3.846, -13.462, 0.68], [-3.846, -9.616, 0.68], [-3.846, -1.923, 0.68], [-7.693, -13.462, 0.68], [-7.693, -9.616, 0.68], [-7.693, -5.77, 0.68], [-3.846, -5.77, 0.68], [-5.77, -5.77, 2.04], [-5.77, -1.923, 2.04], [-9.616, -13.462, 2.04], [-1.923, -5.77, 2.04], [-1.923, -1.923, 2.04], [-5.77, -13.462, 2.04], [-5.77, -9.616, 2.04], [-9.616, -9.616, 2.04], [-5.77, -3.846, 3.4], [-5.77, 0.0, 3.4], [-9.616, -11.539, 3.4], [-1.923, -3.846, 3.4], [-1.923, 0.0, 3.4], [-5.77, -11.539, 3.4], [-5.77, -7.693, 3.4], [-9.616, -7.693, 3.4], [-3.846, -7.693, 4.76], [-3.846, -3.846, 4.76], [-3.846, 0.0, 4.76], [-7.693, -7.693, 4.76], [-7.693, -3.846, 4.76], [0.0, 0.0, 4.76], [-3.846, -11.539, 4.76], [-7.693, -11.539, 4.76], [-3.775, -5.802, 6.083], [-3.813, -1.896, 6.11], [-7.73, -13.467, 6.041], [-7.603, -5.724, 6.174], [-7.586, -1.964, 6.17], [-3.882, -13.462, 6.124], [-3.982, -9.604, 6.133], [-7.768, -9.632, 6.135], [-1.884, -5.813, 7.49], [-9.756, -9.684, 7.454], [-5.882, -13.396, 7.442], [-9.59, -13.546, 7.44], [-1.87, -1.93, 7.454], [-5.901, -9.576, 7.586], [-5.598, -5.685, 7.527], [-5.634, -2.018, 7.598], [-10.292, -11.73, 8.728], [-2.687, -3.864, 8.654], [-9.153, -15.409, 8.818], [-5.342, -15.262, 8.761], [-9.202, -7.796, 8.849], [-5.61, -7.584, 8.882], [-6.43, -11.541, 8.819], [-5.211, -3.876, 9.075], [-7.824, -13.515, 10.15], [-7.231, 0.326, 10.133], [-7.392, -6.543, 10.168], [-3.338, -7.922, 10.183], [-4.557, -11.973, 10.139], [-9.036, -10.587, 10.266], [-2.813, -1.044, 10.256], [-8.744, -3.674, 10.245], [-3.472, -3.111, 11.504], [-6.577, -4.409, 11.473], [-6.924, -11.409, 11.507], [-3.778, -10.001, 11.634], [-10.07, -12.787, 11.459], [-4.931, -0.23, 11.503], [-5.61, -14.252, 11.45], [-2.073, -5.828, 11.58], [-5.293, -7.228, 11.566], [-8.455, -8.555, 11.542], [-8.061, -1.648, 11.624], [-4.369, -5.15, 12.322], [-6.108, -9.307, 12.344], [-5.756, -2.328, 12.32], [-7.842, -13.519, 12.333], [-7.15, 0.47, 12.321], [-7.51, -6.507, 12.362], [-2.943, -7.899, 12.37], [-4.704, -12.119, 12.326], [-9.24, -10.714, 12.384], [-1.238, -3.752, 12.371], [-2.616, -0.954, 12.369], [-5.054, -3.733, 13.292], [-8.202, -5.124, 13.323], [-5.408, -10.716, 13.321], [-8.534, -12.114, 13.306], [-4.005, -13.518, 13.273], [-3.667, -6.523, 13.327], [-6.443, -0.929, 13.319], [-3.313, 0.457, 13.299], [-9.928, -9.301, 13.351], [-6.814, -7.93, 13.336], [-1.927, -2.347, 13.334], [-3.117, -11.433, 14.038], [-9.427, -14.216, 14.027], [-2.793, -4.436, 14.056], [-7.662, -10.018, 14.049], [-6.273, -12.82, 14.026], [-4.195, -1.642, 14.031], [-9.072, -7.208, 14.075], [-5.943, -5.82, 14.05], [-7.315, -3.033, 14.037], [-4.537, -8.62, 14.055], [-1.041, -0.222, 14.035], [-9.954, -9.323, 15.862], [-6.801, -7.92, 15.87], [-3.662, -6.521, 15.876], [-4.005, -13.521, 15.847], [-8.548, -12.123, 15.845], [-5.401, -10.724, 15.851], [-1.908, -2.33, 15.852], [-6.46, -0.933, 15.845], [-3.311, 0.468, 15.843], [-8.208, -5.126, 15.87], [-5.061, -3.731, 15.866], [-9.078, -7.222, 16.567], [-5.934, -5.825, 16.566], [-2.787, -4.426, 16.561], [-3.13, -11.42, 16.547], [-7.674, -10.02, 16.553], [-4.531, -8.623, 16.561], [-1.034, -0.236, 16.541], [-9.43, -14.221, 16.537], [-6.278, -12.821, 16.538], [-7.331, -3.028, 16.555], [-4.183, -1.634, 16.546], [-8.377, -8.621, 17.522], [-5.235, -7.226, 17.528], [-2.088, -5.826, 17.531], [-10.125, -12.821, 17.501], [-6.975, -11.42, 17.505], [-3.831, -10.021, 17.517], [-8.028, -1.632, 17.512], [-4.882, -0.235, 17.503], [-5.582, -14.222, 17.498], [-6.631, -4.428, 17.526], [-3.484, -3.03, 17.519], [-6.102, -9.322, 18.409], [-2.958, -7.921, 18.419], [-7.506, -6.518, 18.421], [-7.854, -13.523, 18.388], [-4.704, -12.119, 18.397], [-9.246, -10.717, 18.398], [-5.757, -2.333, 18.408], [-2.612, -0.936, 18.398], [-7.156, 0.468, 18.394], [-4.364, -5.131, 18.421], [-1.208, -3.727, 18.414], [-8.372, -8.619, 19.302], [-5.233, -7.223, 19.312], [-2.087, -5.825, 19.313], [-10.124, -12.82, 19.28], [-6.973, -11.42, 19.282], [-3.827, -10.018, 19.295], [-8.032, -1.634, 19.295], [-4.886, -0.236, 19.282], [-5.58, -14.222, 19.276], [-6.635, -4.43, 19.312], [-3.491, -3.032, 19.301], [-7.67, -10.019, 20.253], [-4.527, -8.622, 20.267], [-9.074, -7.219, 20.277], [-9.427, -14.218, 20.239], [-6.277, -12.823, 20.235], [-3.127, -11.42, 20.248], [-7.333, -3.032, 20.27], [-4.186, -1.636, 20.254], [-1.036, -0.236, 20.242], [-5.935, -5.824, 20.277], [-2.788, -4.431, 20.278], [-6.801, -7.917, 20.976], [-3.666, -6.527, 20.977], [-8.21, -5.12, 20.985], [-8.547, -12.117, 20.925], [-5.398, -10.723, 20.943], [-9.946, -9.316, 20.958], [-6.456, -0.933, 20.949], [-3.304, 0.461, 20.933], [-4.004, -13.521, 20.938], [-5.065, -3.732, 20.974], [-1.914, -2.337, 20.962]]}}, {"contact_face": "(101)", "contact_strains_percent": [4.7, -4.1], "area_angstrom2": 118.4, "formula": "B70Si146Ta60", "electron_barrier_eV": 0.51, "hole_barrier_eV": 0.61, "interface_energy_J_per_m2": 2.04, "k_mesh": [4, 2, 1], "largest_force_eV_per_angstrom": 0.085, "relaxation_settled": true, "thickest_mixed_layer_angstrom": 0.0, "contact_atoms": 130, "contact_atoms_over_3.6_angstrom_from_the_semiconductors": 64, "structure_from_the_learned_potential": {"lattice_angstrom": [[3.846, 7.693, 0.0], [-11.539, 7.693, 0.0], [-1.153, 0.766, 36.225]], "species": ["Ta", "Ta", "Ta", "Ta", "Ta", "B", "B", "B", "B", "B", "B", "B", "B", "B", "B", "Ta", "Ta", "Ta", "Ta", "Ta", "B", "B", "B", "B", "B", "Ta", "Ta", "Ta", "Ta", "Ta", "B", "B", "B", "B", "B", "Ta", "Ta", "Ta", "Ta", "Ta", "Si", "Si", "Si", "Si", "Si", "Si", "Si", "Si", "Si", "Si", "Si", "Si", "Si", "Si", "Si", "Si", "Si", "Si", "Si", "Si", "Si", "Si", "Si", "Si", "Si", "Si", "Si", "Si", "Si", "Si", "Si", "Si", "Si", "Si", "Si", "Si", "Si", "Si", "Si", "Si", "Si", "Si", "Si", "Si", "Si", "Si", "Si", "Si", "Si", "Si", "Si", "Si", "Si", "Si", "Si", "Si", "Si", "Si", "Si", "Si", "Si", "Si", "Si", "Si", "Si", "Si", "Si", "Si", "Si", "Si", "Si", "Si", "Si", "Si", "Si", "Si", "Si", "Si", "Si", "Si", "Si", "Si", "Si", "Si", "Si", "Si", "Si", "Si", "Si", "Si", "Si", "Si", "Si", "Si", "Si", "Si", "Si", "Si", "Si", "Si", "Si", "Si", "Si", "Si", "Si", "Si", "Si", "Si", "Si", "Si", "Si", "Si", "Si", "Si", "Si", "Si", "Si", "Si", "Si", "Si", "Si", "Si", "Si", "Si", "Si", "Si", "Si", "Si", "Si", "Si", "Si", "Si", "Si", "Si", "Si", "Si", "Si", "Si", "Si", "Si", "Si", "Si", "Si", "Si", "Si", "Si", "Ta", "Ta", "Ta", "Ta", "Ta", "B", "B", "B", "B", "B", "Ta", "Ta", "Ta", "Ta", "Ta", "B", "B", "B", "B", "B", "Ta", "Ta", "Ta", "Ta", "Ta", "B", "B", "B", "B", "B", "B", "B", "B", "B", "B", "Ta", "Ta", "Ta", "Ta", "Ta", "B", "B", "B", "B", "B", "Ta", "Ta", "Ta", "Ta", "Ta", "B", "B", "B", "B", "B", "Ta", "Ta", "Ta", "Ta", "Ta", "B", "B", "B", "B", "B", "B", "B", "B", "B", "B", "Ta", "Ta", "Ta", "Ta", "Ta", "B", "B", "B", "B", "B", "Ta", "Ta", "Ta", "Ta", "Ta", "B", "B", "B", "B", "B"], "cartesian_positions_angstrom": [[-7.708, 13.188, -16.989], [2.29, 8.585, -16.983], [-6.184, 10.115, -16.977], [-3.095, 3.981, -16.975], [-4.644, 7.049, -16.965], [-10.926, 7.732, -16.618], [-4.011, 9.286, -16.607], [-5.548, 12.342, -16.604], [-0.929, 3.133, -16.603], [-2.474, 6.218, -16.594], [-9.421, 8.499, -16.255], [-7.865, 5.409, -16.256], [-0.94, 6.977, -16.246], [-2.48, 10.05, -16.234], [0.598, 3.889, -16.238], [-5.668, 4.6, -15.911], [1.261, 6.149, -15.914], [-0.269, 9.22, -15.885], [-8.759, 10.761, -15.865], [-7.239, 7.66, -15.845], [3.351, 7.183, -15.305], [-5.16, 8.708, -15.298], [-2.058, 2.57, -15.301], [-6.678, 11.788, -15.282], [-3.616, 5.68, -15.246], [0.309, 1.826, -14.986], [-4.3, 11.055, -14.97], [-2.76, 8.015, -14.964], [-5.824, 14.112, -14.959], [-1.218, 4.93, -14.942], [-7.323, 5.672, -14.585], [-0.386, 7.234, -14.587], [-8.914, 8.759, -14.578], [1.13, 4.167, -14.552], [-1.942, 10.334, -14.536], [-3.734, 3.662, -13.903], [-6.835, 9.779, -13.909], [-8.349, 12.962, -13.905], [-5.337, 6.787, -13.83], [1.748, 8.202, -13.81], [0.624, 5.786, -13.278], [-0.959, 8.83, -13.25], [-4.475, 9.124, -13.257], [-6.251, 4.361, -13.235], [-9.453, 10.445, -13.239], [-1.307, 2.902, -13.236], [-2.886, 6.013, -13.181], [-5.868, 12.172, -13.134], [-9.559, 7.842, -12.775], [3.608, 7.808, -11.808], [-7.383, 7.682, -11.79], [-7.784, 11.489, -11.72], [-4.015, 11.653, -11.58], [-4.073, 7.34, -11.549], [0.379, 7.91, -11.515], [-3.215, 3.843, -11.317], [-0.782, 3.802, -11.142], [-3.848, 9.547, -10.415], [-7.748, 13.53, -10.393], [-7.614, 9.562, -10.326], [-0.065, 5.883, -10.28], [-7.645, 5.864, -10.23], [-0.081, 1.825, -10.12], [0.115, 9.665, -10.017], [-3.836, 5.664, -9.973], [-5.8, 13.51, -8.967], [1.903, 5.75, -8.943], [-1.955, 9.631, -8.917], [-9.586, 9.588, -8.942], [-5.719, 9.631, -8.931], [-5.812, 5.756, -8.765], [-1.88, 5.855, -8.74], [-1.881, 1.873, -8.639], [-5.762, 11.573, -7.569], [-9.601, 11.517, -7.559], [-9.619, 7.694, -7.528], [-5.773, 7.73, -7.494], [-1.966, 11.51, -7.469], [-1.932, 7.772, -7.443], [1.926, 7.597, -7.428], [-1.877, 3.879, -7.421], [-7.684, 11.54, -6.166], [-7.673, 15.371, -6.117], [-3.862, 7.706, -6.112], [-3.88, 11.539, -6.126], [-7.703, 7.696, -6.137], [0.053, 3.848, -6.114], [-0.005, 7.694, -6.099], [-3.853, 3.845, -6.125], [-7.693, 13.462, -4.76], [0.0, 1.923, -4.76], [-3.846, 9.616, -4.76], [-7.693, 5.77, -4.76], [-7.693, 9.616, -4.76], [0.0, 5.77, -4.76], [0.0, 9.616, -4.76], [-3.846, 5.77, -4.76], [-5.77, 9.616, -3.4], [-5.77, 13.462, -3.4], [-1.923, 5.77, -3.4], [-1.923, 9.616, -3.4], [-5.77, 5.77, -3.4], [-9.616, 9.616, -3.4], [1.923, 5.77, -3.4], [-1.923, 1.923, -3.4], [-5.77, 11.539, -2.04], [-9.616, 7.693, -2.04], [-1.923, 7.693, -2.04], [-1.923, 11.539, -2.04], [-5.77, 7.693, -2.04], [-9.616, 11.539, -2.04], [1.923, 7.693, -2.04], [-1.923, 3.846, -2.04], [-3.846, 7.693, -0.68], [-3.846, 11.539, -0.68], [0.0, 3.846, -0.68], [0.0, 7.693, -0.68], [-3.846, 3.846, -0.68], [-7.693, 7.693, -0.68], [-7.693, 11.539, -0.68], [3.846, 7.693, -0.68], [-3.846, 9.616, 0.68], [-7.693, 5.77, 0.68], [0.0, 5.77, 0.68], [0.0, 9.616, 0.68], [-3.846, 5.77, 0.68], [-7.693, 9.616, 0.68], [-7.693, 13.462, 0.68], [0.0, 1.923, 0.68], [-1.923, 5.77, 2.04], [-1.923, 9.616, 2.04], [-9.616, 9.616, 2.04], [1.923, 5.77, 2.04], [-1.923, 1.923, 2.04], [-5.77, 5.77, 2.04], [-5.77, 9.616, 2.04], [-5.77, 13.462, 2.04], [-1.923, 7.693, 3.4], [-1.923, 11.539, 3.4], [-9.616, 11.539, 3.4], [1.923, 7.693, 3.4], [-1.923, 3.846, 3.4], [-5.77, 7.693, 3.4], [-5.77, 11.539, 3.4], [-9.616, 7.693, 3.4], [0.0, 3.846, 4.76], [0.0, 7.693, 4.76], [-7.693, 7.693, 4.76], [-7.693, 11.539, 4.76], [3.846, 7.693, 4.76], [-3.846, 3.846, 4.76], [-3.846, 7.693, 4.76], [-3.846, 11.539, 4.76], [-0.04, 5.764, 6.112], [-0.037, 9.612, 6.032], [-7.735, 9.606, 6.167], [-7.633, 13.47, 6.059], [0.052, 1.93, 6.148], [-3.838, 5.764, 6.173], [-3.893, 9.642, 6.154], [-7.664, 5.741, 6.178], [1.96, 5.876, 7.301], [-1.967, 1.903, 7.313], [-1.906, 9.713, 7.407], [-5.779, 13.358, 7.494], [-1.918, 5.728, 7.576], [-5.845, 9.646, 7.574], [-5.729, 5.675, 7.615], [-9.601, 9.667, 7.655], [1.88, 7.744, 8.688], [-2.002, 7.812, 8.741], [-2.26, 3.654, 8.799], [-9.314, 11.843, 8.808], [-9.405, 7.567, 8.849], [-5.705, 7.676, 8.948], [-6.049, 11.525, 9.045], [-5.524, 3.719, 9.08], [-3.89, 11.285, 10.048], [-3.777, 8.502, 10.35], [-0.458, 8.512, 10.386], [-7.536, 6.987, 10.396], [1.024, 5.418, 10.455], [-8.883, 10.021, 10.506], [-7.156, 14.8, 10.49], [-0.9, 2.638, 10.504], [-2.478, 5.658, 10.561], [-3.608, 3.241, 11.073], [-8.043, 12.37, 11.088], [-6.504, 9.372, 11.135], [-5.057, 6.171, 11.162], [1.888, 7.784, 11.166], [0.092, 1.121, 11.808], [-4.462, 10.398, 11.838], [-2.987, 7.251, 11.856], [-6.061, 13.48, 11.845], [-1.466, 4.204, 11.862], [-0.633, 6.521, 12.187], [0.918, 3.424, 12.219], [-9.086, 8.095, 12.218], [-2.148, 9.613, 12.215], [-7.567, 5.038, 12.22], [-6.702, 7.363, 12.522], [1.767, 5.761, 12.509], [-8.213, 10.436, 12.54], [0.195, 8.88, 12.54], [-5.2, 4.262, 12.568], [-4.622, 8.39, 13.1], [-6.144, 11.495, 13.104], [-1.58, 2.225, 13.141], [-3.108, 5.292, 13.175], [-7.716, 14.542, 13.17], [0.634, 1.397, 13.494], [-2.446, 7.557, 13.504], [-0.907, 4.465, 13.509], [-3.962, 10.646, 13.507], [-5.519, 13.738, 13.513], [-7.838, 6.806, 13.857], [0.624, 5.226, 13.853], [-9.372, 9.854, 13.861], [-0.923, 8.314, 13.854], [-2.461, 11.406, 13.873], [-7.196, 9.03, 14.219], [-8.741, 12.091, 14.22], [-4.14, 2.857, 14.239], [1.243, 7.468, 14.234], [-5.682, 5.958, 14.243], [-5.09, 10.088, 14.803], [-6.626, 13.155, 14.821], [-0.482, 0.848, 14.821], [-2.019, 3.914, 14.833], [-3.562, 7.011, 14.822], [-9.665, 7.794, 15.213], [0.333, 3.164, 15.206], [-1.21, 6.245, 15.209], [-2.746, 9.331, 15.213], [-4.283, 12.416, 15.222], [-7.316, 7.058, 15.612], [-8.849, 10.12, 15.611], [1.146, 5.496, 15.606], [-0.396, 8.58, 15.61], [-5.78, 3.975, 15.62], [-5.2, 8.114, 16.187], [-6.735, 11.18, 16.182], [3.261, 6.558, 16.189], [-2.124, 1.943, 16.19], [-3.661, 5.032, 16.198], [-4.562, 10.348, 16.545], [-6.103, 13.421, 16.552], [0.052, 1.107, 16.55], [-1.489, 4.185, 16.555], [-3.029, 7.272, 16.554], [-3.051, 11.106, 16.932], [-8.436, 6.49, 16.929], [-9.975, 9.558, 16.934], [0.025, 4.94, 16.928], [-1.515, 8.027, 16.928], [-7.801, 8.73, 17.297], [-9.339, 11.797, 17.29], [0.659, 7.182, 17.283], [-0.877, 10.269, 17.291], [-6.262, 5.659, 17.292], [-5.688, 9.787, 17.866], [-7.222, 12.855, 17.867], [2.778, 8.24, 17.862], [-2.608, 3.632, 17.871], [-4.148, 6.718, 17.875], [-10.253, 7.491, 18.26], [-0.253, 2.878, 18.26], [-1.791, 5.963, 18.271], [-3.332, 9.043, 18.273], [-4.87, 12.112, 18.265], [-7.912, 6.757, 18.662], [-9.447, 9.823, 18.673], [0.557, 5.205, 18.66], [-0.982, 8.296, 18.653], [-2.519, 11.365, 18.664]]}, "structure_relaxed_in_r2scan": {"lattice_angstrom": [[3.846, 7.693, 0.0], [-11.539, 7.693, 0.0], [-1.128, 0.775, 36.222]], "species": ["Ta", "Ta", "Ta", "Ta", "Ta", "B", "B", "B", "B", "B", "B", "B", "B", "B", "B", "Ta", "Ta", "Ta", "Ta", "Ta", "B", "B", "B", "B", "B", "Ta", "Ta", "Ta", "Ta", "Ta", "B", "B", "B", "B", "B", "Ta", "Ta", "Ta", "Ta", "Ta", "Si", "Si", "Si", "Si", "Si", "Si", "Si", "Si", "Si", "Si", "Si", "Si", "Si", "Si", "Si", "Si", "Si", "Si", "Si", "Si", "Si", "Si", "Si", "Si", "Si", "Si", "Si", "Si", "Si", "Si", "Si", "Si", "Si", "Si", "Si", "Si", "Si", "Si", "Si", "Si", "Si", "Si", "Si", "Si", "Si", "Si", "Si", "Si", "Si", "Si", "Si", "Si", "Si", "Si", "Si", "Si", "Si", "Si", "Si", "Si", "Si", "Si", "Si", "Si", "Si", "Si", "Si", "Si", "Si", "Si", "Si", "Si", "Si", "Si", "Si", "Si", "Si", "Si", "Si", "Si", "Si", "Si", "Si", "Si", "Si", "Si", "Si", "Si", "Si", "Si", "Si", "Si", "Si", "Si", "Si", "Si", "Si", "Si", "Si", "Si", "Si", "Si", "Si", "Si", "Si", "Si", "Si", "Si", "Si", "Si", "Si", "Si", "Si", "Si", "Si", "Si", "Si", "Si", "Si", "Si", "Si", "Si", "Si", "Si", "Si", "Si", "Si", "Si", "Si", "Si", "Si", "Si", "Si", "Si", "Si", "Si", "Si", "Si", "Si", "Si", "Si", "Si", "Si", "Si", "Si", "Si", "Ta", "Ta", "Ta", "Ta", "Ta", "B", "B", "B", "B", "B", "Ta", "Ta", "Ta", "Ta", "Ta", "B", "B", "B", "B", "B", "Ta", "Ta", "Ta", "Ta", "Ta", "B", "B", "B", "B", "B", "B", "B", "B", "B", "B", "Ta", "Ta", "Ta", "Ta", "Ta", "B", "B", "B", "B", "B", "Ta", "Ta", "Ta", "Ta", "Ta", "B", "B", "B", "B", "B", "Ta", "Ta", "Ta", "Ta", "Ta", "B", "B", "B", "B", "B", "B", "B", "B", "B", "B", "Ta", "Ta", "Ta", "Ta", "Ta", "B", "B", "B", "B", "B", "Ta", "Ta", "Ta", "Ta", "Ta", "B", "B", "B", "B", "B"], "cartesian_positions_angstrom": [[-7.721, 13.192, -16.981], [2.28, 8.585, -16.988], [-6.197, 10.122, -16.99], [-3.108, 3.991, -16.984], [-4.658, 7.047, -16.973], [-10.944, 7.729, -16.604], [-4.027, 9.298, -16.609], [-5.557, 12.342, -16.602], [-0.942, 3.137, -16.614], [-2.483, 6.225, -16.601], [-9.436, 8.49, -16.255], [-7.885, 5.41, -16.238], [-0.95, 6.984, -16.255], [-2.488, 10.056, -16.235], [0.577, 3.892, -16.25], [-5.684, 4.604, -15.901], [1.246, 6.157, -15.931], [-0.288, 9.229, -15.896], [-8.771, 10.749, -15.881], [-7.248, 7.651, -15.847], [3.34, 7.194, -15.258], [-5.191, 8.712, -15.293], [-2.078, 2.562, -15.304], [-6.698, 11.794, -15.279], [-3.63, 5.678, -15.245], [0.288, 1.833, -15.002], [-4.31, 11.055, -14.963], [-2.778, 8.034, -14.959], [-5.84, 14.115, -14.941], [-1.22, 4.931, -14.94], [-7.35, 5.674, -14.564], [-0.404, 7.235, -14.604], [-8.924, 8.753, -14.578], [1.107, 4.174, -14.571], [-1.951, 10.325, -14.538], [-3.726, 3.673, -13.913], [-6.822, 9.793, -13.925], [-8.381, 12.908, -13.926], [-5.342, 6.792, -13.834], [1.733, 8.222, -13.819], [0.63, 5.798, -13.303], [-0.944, 8.854, -13.259], [-4.486, 9.108, -13.234], [-6.244, 4.365, -13.236], [-9.458, 10.448, -13.261], [-1.311, 2.915, -13.183], [-2.877, 6.019, -13.15], [-5.834, 12.212, -13.074], [-9.562, 7.937, -12.719], [3.574, 7.81, -11.814], [-7.365, 7.638, -11.813], [-7.709, 11.495, -11.699], [-4.009, 11.683, -11.56], [-4.053, 7.292, -11.542], [0.364, 7.896, -11.506], [-3.221, 3.858, -11.318], [-0.789, 3.813, -11.107], [-3.817, 9.547, -10.428], [-7.763, 13.551, -10.373], [-7.597, 9.518, -10.347], [-0.069, 5.887, -10.254], [-7.655, 5.881, -10.199], [-0.074, 1.826, -10.122], [0.116, 9.663, -10.024], [-3.854, 5.652, -9.939], [-5.81, 13.504, -8.949], [1.896, 5.75, -8.921], [-1.939, 9.638, -8.907], [-9.575, 9.589, -8.944], [-5.712, 9.616, -8.944], [-5.825, 5.746, -8.734], [-1.887, 5.842, -8.731], [-1.876, 1.871, -8.64], [-5.759, 11.558, -7.572], [-9.596, 11.514, -7.553], [-9.618, 7.697, -7.525], [-5.769, 7.729, -7.49], [-1.974, 11.503, -7.45], [-1.934, 7.768, -7.445], [1.922, 7.604, -7.423], [-1.876, 3.871, -7.417], [-7.679, 11.536, -6.165], [-7.675, 15.375, -6.115], [-3.86, 7.707, -6.11], [-3.887, 11.536, -6.118], [-7.701, 7.698, -6.136], [0.052, 3.845, -6.111], [-0.008, 7.694, -6.098], [-3.85, 3.845, -6.123], [-7.693, 13.462, -4.76], [0.0, 1.923, -4.76], [-3.846, 9.616, -4.76], [-7.693, 5.77, -4.76], [-7.693, 9.616, -4.76], [0.0, 5.77, -4.76], [0.0, 9.616, -4.76], [-3.846, 5.77, -4.76], [-5.77, 9.616, -3.4], [-5.77, 13.462, -3.4], [-1.923, 5.77, -3.4], [-1.923, 9.616, -3.4], [-5.77, 5.77, -3.4], [-9.616, 9.616, -3.4], [1.923, 5.77, -3.4], [-1.923, 1.923, -3.4], [-5.77, 11.539, -2.04], [-9.616, 7.693, -2.04], [-1.923, 7.693, -2.04], [-1.923, 11.539, -2.04], [-5.77, 7.693, -2.04], [-9.616, 11.539, -2.04], [1.923, 7.693, -2.04], [-1.923, 3.846, -2.04], [-3.846, 7.693, -0.68], [-3.846, 11.539, -0.68], [0.0, 3.846, -0.68], [0.0, 7.693, -0.68], [-3.846, 3.846, -0.68], [-7.693, 7.693, -0.68], [-7.693, 11.539, -0.68], [3.846, 7.693, -0.68], [-3.846, 9.616, 0.68], [-7.693, 5.77, 0.68], [0.0, 5.77, 0.68], [0.0, 9.616, 0.68], [-3.846, 5.77, 0.68], [-7.693, 9.616, 0.68], [-7.693, 13.462, 0.68], [0.0, 1.923, 0.68], [-1.923, 5.77, 2.04], [-1.923, 9.616, 2.04], [-9.616, 9.616, 2.04], [1.923, 5.77, 2.04], [-1.923, 1.923, 2.04], [-5.77, 5.77, 2.04], [-5.77, 9.616, 2.04], [-5.77, 13.462, 2.04], [-1.923, 7.693, 3.4], [-1.923, 11.539, 3.4], [-9.616, 11.539, 3.4], [1.923, 7.693, 3.4], [-1.923, 3.846, 3.4], [-5.77, 7.693, 3.4], [-5.77, 11.539, 3.4], [-9.616, 7.693, 3.4], [0.0, 3.846, 4.76], [0.0, 7.693, 4.76], [-7.693, 7.693, 4.76], [-7.693, 11.539, 4.76], [3.846, 7.693, 4.76], [-3.846, 3.846, 4.76], [-3.846, 7.693, 4.76], [-3.846, 11.539, 4.76], [-0.007, 5.762, 6.087], [-0.051, 9.614, 6.029], [-7.747, 9.611, 6.169], [-7.609, 13.47, 6.05], [0.03, 1.919, 6.154], [-3.822, 5.764, 6.164], [-3.909, 9.646, 6.156], [-7.633, 5.742, 6.174], [1.983, 5.859, 7.284], [-1.988, 1.91, 7.328], [-1.923, 9.725, 7.405], [-5.748, 13.334, 7.482], [-1.875, 5.715, 7.528], [-5.872, 9.688, 7.583], [-5.698, 5.657, 7.631], [-9.627, 9.658, 7.67], [1.859, 7.726, 8.687], [-1.963, 7.783, 8.668], [-2.251, 3.686, 8.788], [-9.352, 11.857, 8.83], [-9.411, 7.535, 8.842], [-5.746, 7.695, 8.944], [-6.07, 11.55, 9.079], [-5.502, 3.712, 9.102], [-3.91, 11.022, 10.018], [-3.681, 8.452, 10.23], [-0.479, 8.525, 10.338], [-7.576, 6.952, 10.34], [1.003, 5.454, 10.423], [-8.865, 10.033, 10.511], [-7.17, 14.805, 10.5], [-0.933, 2.614, 10.514], [-2.513, 5.68, 10.581], [-3.609, 3.262, 11.078], [-8.053, 12.368, 11.101], [-6.506, 9.366, 11.174], [-5.06, 6.236, 11.196], [1.871, 7.796, 11.175], [0.094, 1.14, 11.826], [-4.497, 10.414, 11.899], [-2.998, 7.283, 11.866], [-6.045, 13.488, 11.823], [-1.461, 4.214, 11.875], [-0.653, 6.533, 12.201], [0.92, 3.414, 12.22], [-9.084, 8.113, 12.22], [-2.163, 9.61, 12.233], [-7.56, 5.042, 12.209], [-6.699, 7.368, 12.538], [1.764, 5.775, 12.504], [-8.192, 10.439, 12.543], [0.204, 8.896, 12.555], [-5.214, 4.261, 12.536], [-4.637, 8.408, 13.139], [-6.156, 11.521, 13.128], [-1.58, 2.223, 13.161], [-3.118, 5.3, 13.192], [-7.713, 14.542, 13.171], [0.625, 1.401, 13.5], [-2.451, 7.57, 13.519], [-0.917, 4.475, 13.518], [-3.968, 10.667, 13.529], [-5.514, 13.75, 13.502], [-7.842, 6.814, 13.864], [0.619, 5.231, 13.859], [-9.371, 9.858, 13.87], [-0.925, 8.32, 13.861], [-2.46, 11.418, 13.867], [-7.206, 9.034, 14.249], [-8.745, 12.1, 14.237], [-4.151, 2.871, 14.242], [1.246, 7.469, 14.237], [-5.685, 5.957, 14.251], [-5.085, 10.097, 14.823], [-6.625, 13.171, 14.827], [-0.488, 0.841, 14.82], [-2.027, 3.912, 14.84], [-3.562, 7.013, 14.833], [-9.662, 7.801, 15.224], [0.329, 3.176, 15.207], [-1.211, 6.258, 15.214], [-2.747, 9.343, 15.228], [-4.283, 12.434, 15.222], [-7.317, 7.065, 15.623], [-8.853, 10.136, 15.62], [1.148, 5.508, 15.612], [-0.392, 8.588, 15.618], [-5.78, 3.982, 15.623], [-5.194, 8.117, 16.191], [-6.731, 11.181, 16.181], [3.264, 6.564, 16.194], [-2.12, 1.939, 16.193], [-3.658, 5.03, 16.193], [-4.563, 10.363, 16.553], [-6.097, 13.43, 16.552], [0.057, 1.112, 16.55], [-1.485, 4.194, 16.549], [-3.023, 7.282, 16.552], [-3.048, 11.12, 16.934], [-8.431, 6.5, 16.94], [-9.968, 9.563, 16.933], [0.03, 4.949, 16.929], [-1.506, 8.035, 16.929], [-7.796, 8.745, 17.308], [-9.337, 11.814, 17.291], [0.666, 7.198, 17.289], [-0.872, 10.288, 17.293], [-6.255, 5.67, 17.3], [-5.675, 9.794, 17.864], [-7.213, 12.863, 17.864], [2.789, 8.247, 17.863], [-2.601, 3.639, 17.86], [-4.138, 6.725, 17.867], [-10.246, 7.501, 18.272], [-0.244, 2.884, 18.251], [-1.786, 5.977, 18.264], [-3.324, 9.058, 18.279], [-4.864, 12.126, 18.261], [-7.903, 6.762, 18.665], [-9.441, 9.832, 18.664], [0.571, 5.215, 18.654], [-0.966, 8.317, 18.643], [-2.506, 11.389, 18.67]]}}, {"contact_face": "(101)", "contact_strains_percent": [4.5, -4.0], "area_angstrom2": 118.4, "formula": "B69Si129Ta60", "electron_barrier_eV": 0.41, "hole_barrier_eV": 0.71, "interface_energy_J_per_m2": 2.06, "depth_of_the_deepest_atom_whose_bonding_differs_from_the_bulks_angstrom": 4.2, "k_mesh": [4, 2, 1], "largest_force_eV_per_angstrom": 0.104, "relaxation_settled": true, "thickest_mixed_layer_angstrom": 0.0, "contact_atoms": 129, "contact_atoms_over_3.6_angstrom_from_the_semiconductors": 70, "structure_from_the_learned_potential": {"lattice_angstrom": [[-7.693, 0.0, 0.0], [-3.846, -15.386, 0.0], [5.132, 5.988, 33.293]], "species": ["Ta", "Ta", "Ta", "Ta", "Ta", "B", "B", "B", "B", "B", "B", "B", "B", "B", "B", "Ta", "Ta", "Ta", "Ta", "Ta", "B", "B", "B", "B", "B", "Ta", "Ta", "Ta", "Ta", "Ta", "B", "B", "B", "B", "Ta", "Ta", "Ta", "Ta", "Ta", "Si", "Si", "Si", "Si", "Si", "Si", "Si", "Si", "Si", "Si", "Si", "Si", "Si", "Si", "Si", "Si", "Si", "Si", "Si", "Si", "Si", "Si", "Si", "Si", "Si", "Si", "Si", "Si", "Si", "Si", "Si", "Si", "Si", "Si", "Si", "Si", "Si", "Si", "Si", "Si", "Si", "Si", "Si", "Si", "Si", "Si", "Si", "Si", "Si", "Si", "Si", "Si", "Si", "Si", "Si", "Si", "Si", "Si", "Si", "Si", "Si", "Si", "Si", "Si", "Si", "Si", "Si", "Si", "Si", "Si", "Si", "Si", "Si", "Si", "Si", "Si", "Si", "Si", "Si", "Si", "Si", "Si", "Si", "Si", "Si", "Si", "Si", "Si", "Si", "Si", "Si", "Si", "Si", "Si", "Si", "Si", "Si", "Si", "Si", "Si", "Si", "Si", "Si", "Si", "Si", "Si", "Si", "Si", "Si", "Si", "Si", "Si", "Si", "Si", "Si", "Si", "Si", "Si", "Si", "Si", "Si", "Si", "Si", "Si", "Si", "Si", "Si", "Si", "Si", "Ta", "Ta", "Ta", "Ta", "Ta", "B", "B", "B", "B", "B", "Ta", "Ta", "Ta", "Ta", "Ta", "B", "B", "B", "B", "B", "Ta", "Ta", "Ta", "Ta", "Ta", "B", "B", "B", "B", "B", "B", "B", "B", "B", "B", "Ta", "Ta", "Ta", "Ta", "Ta", "B", "B", "B", "B", "B", "Ta", "Ta", "Ta", "Ta", "Ta", "B", "B", "B", "B", "B", "Ta", "Ta", "Ta", "Ta", "Ta", "B", "B", "B", "B", "B", "B", "B", "B", "B", "B", "Ta", "Ta", "Ta", "Ta", "Ta", "B", "B", "B", "B", "B", "Ta", "Ta", "Ta", "Ta", "Ta", "B", "B", "B", "B", "B"], "cartesian_positions_angstrom": [[-0.92, -1.174, -14.148], [-1.705, -4.246, -14.163], [-4.004, -13.479, -14.122], [-2.465, -7.317, -14.144], [-3.253, -10.388, -14.121], [-2.991, -2.338, -13.77], [-3.763, -5.425, -13.768], [-6.044, -14.653, -13.731], [-4.53, -8.484, -13.748], [-5.302, -11.577, -13.721], [-4.77, -1.958, -13.416], [-7.822, -14.27, -13.402], [-5.53, -5.04, -13.416], [-6.334, -8.089, -13.385], [-7.068, -11.199, -13.348], [-6.841, -3.13, -13.098], [-9.142, -12.374, -13.061], [-8.381, -9.253, -13.028], [-6.069, -0.05, -13.011], [-7.612, -6.148, -13.02], [-1.713, -2.616, -12.478], [-3.994, -11.863, -12.441], [-2.461, -5.683, -12.458], [-4.745, -14.982, -12.411], [-3.227, -8.748, -12.428], [-3.985, -3.763, -12.097], [-4.729, -6.856, -12.105], [-3.19, -0.705, -12.09], [-5.486, -9.885, -12.062], [-6.233, -13.029, -11.946], [-8.414, -14.185, -11.755], [-5.397, -1.827, -11.761], [-6.935, -7.913, -11.663], [-7.67, -11.062, -11.647], [-10.08, -10.57, -11.173], [-7.814, -1.456, -11.032], [-10.957, -13.651, -11.048], [-9.439, -7.421, -11.06], [-1.165, -4.297, -11.032], [-6.26, -3.614, -10.638], [-8.392, -12.645, -10.441], [-7.114, -6.182, -10.429], [-7.674, -9.415, -10.343], [-4.55, -11.579, -10.36], [-3.934, -8.69, -10.287], [-3.59, -5.489, -10.202], [-4.093, -2.031, -10.036], [-5.711, -13.453, -9.258], [-1.916, -1.894, -9.118], [-3.781, -15.164, -9.128], [-5.784, -9.551, -8.891], [-9.642, -9.621, -8.827], [-1.691, -5.727, -8.823], [-6.044, -1.879, -8.813], [-5.517, -5.78, -8.765], [-9.676, -13.46, -8.682], [-1.921, -0.008, -7.633], [-5.768, -11.593, -7.655], [-1.903, -3.74, -7.542], [-9.554, -7.684, -7.506], [-5.839, -3.833, -7.454], [-5.728, -7.694, -7.446], [-5.735, -0.007, -7.366], [-9.659, -11.519, -7.379], [-3.77, -0.0, -6.102], [-7.664, -11.55, -6.152], [-7.656, -7.688, -6.113], [-0.042, 0.004, -6.107], [-3.923, -11.534, -6.127], [-3.799, -7.699, -6.122], [-3.852, -3.83, -6.16], [-7.731, -3.848, -6.104], [-7.693, -13.462, -4.76], [-7.693, -9.616, -4.76], [-7.693, -5.77, -4.76], [-3.846, -13.462, -4.76], [-3.846, -9.616, -4.76], [-3.846, -5.77, -4.76], [-3.846, -1.923, -4.76], [-7.693, -1.923, -4.76], [-1.923, -1.923, -3.4], [-5.77, -13.462, -3.4], [-5.77, -9.616, -3.4], [-5.77, -1.923, -3.4], [-9.616, -13.462, -3.4], [-9.616, -9.616, -3.4], [-1.923, -5.77, -3.4], [-5.77, -5.77, -3.4], [-1.923, 0.0, -2.04], [-5.77, -11.539, -2.04], [-5.77, -7.693, -2.04], [-5.77, 0.0, -2.04], [-9.616, -11.539, -2.04], [-9.616, -7.693, -2.04], [-1.923, -3.846, -2.04], [-5.77, -3.846, -2.04], [-7.693, -3.846, -0.68], [0.0, 0.0, -0.68], [-3.846, -11.539, -0.68], [-3.846, -3.846, -0.68], [-3.846, 0.0, -0.68], [-7.693, -11.539, -0.68], [-7.693, -7.693, -0.68], [-3.846, -7.693, -0.68], [-7.693, -1.923, 0.68], [-3.846, -13.462, 0.68], [-3.846, -9.616, 0.68], [-3.846, -1.923, 0.68], [-7.693, -13.462, 0.68], [-7.693, -9.616, 0.68], [-7.693, -5.77, 0.68], [-3.846, -5.77, 0.68], [-5.77, -5.77, 2.04], [-5.77, -1.923, 2.04], [-9.616, -13.462, 2.04], [-1.923, -5.77, 2.04], [-1.923, -1.923, 2.04], [-5.77, -13.462, 2.04], [-5.77, -9.616, 2.04], [-9.616, -9.616, 2.04], [-5.77, -3.846, 3.4], [-5.77, 0.0, 3.4], [-9.616, -11.539, 3.4], [-1.923, -3.846, 3.4], [-1.923, 0.0, 3.4], [-5.77, -11.539, 3.4], [-5.77, -7.693, 3.4], [-9.616, -7.693, 3.4], [-3.846, -7.693, 4.76], [-3.846, -3.846, 4.76], [-3.846, 0.0, 4.76], [-7.693, -7.693, 4.76], [-7.693, -3.846, 4.76], [0.0, 0.0, 4.76], [-3.846, -11.539, 4.76], [-7.693, -11.539, 4.76], [-3.953, -5.756, 6.12], [-3.801, -1.927, 6.122], [-7.575, -13.482, 6.153], [-7.795, -5.766, 6.116], [-7.715, -1.937, 6.14], [-3.79, -13.448, 6.113], [-3.856, -9.631, 6.142], [-7.682, -9.612, 6.084], [-5.739, -1.945, 7.42], [-9.543, -13.417, 7.422], [-9.573, -9.602, 7.438], [-2.045, -5.737, 7.461], [-5.906, -5.798, 7.502], [-5.819, -9.706, 7.495], [-1.928, -1.939, 7.588], [-5.632, -13.455, 7.588], [-2.314, -7.675, 8.692], [-5.506, -0.007, 8.708], [-6.129, -7.76, 8.801], [-9.305, -11.503, 8.832], [-5.798, -3.873, 8.833], [-1.988, -3.888, 8.92], [-1.398, -0.094, 8.965], [-5.902, -11.543, 9.061], [-3.711, -11.161, 9.958], [-4.229, -7.987, 10.141], [-3.917, -4.655, 10.276], [-7.818, -3.988, 10.356], [-7.157, -0.777, 10.388], [-6.407, -13.972, 10.389], [-8.563, -7.182, 10.451], [-10.155, -13.222, 10.489], [-6.124, -6.012, 11.039], [-7.727, -11.974, 11.026], [-6.768, -9.057, 11.052], [-8.545, -15.18, 11.121], [-5.434, -2.767, 11.146], [-7.908, -2.329, 11.626], [-8.617, -5.462, 11.656], [-10.974, -14.63, 11.755], [-9.368, -8.51, 11.785], [-10.177, -11.551, 11.784], [-1.628, -0.392, 12.037], [-2.386, -3.498, 12.025], [-4.707, -12.724, 12.062], [-3.126, -6.566, 12.068], [-3.875, -9.638, 12.1], [-4.665, -4.63, 12.405], [-3.845, -1.552, 12.416], [-5.414, -7.718, 12.456], [-7.008, -13.833, 12.456], [-6.184, -10.773, 12.461], [-8.698, -10.263, 13.022], [-7.16, -4.131, 13.014], [-7.904, -7.211, 13.07], [-6.426, -1.042, 13.072], [-9.477, -13.342, 13.084], [-1.54, -5.293, 13.366], [-0.796, -2.218, 13.362], [-3.888, -14.511, 13.394], [-2.301, -8.348, 13.42], [-3.096, -11.443, 13.421], [-3.33, -4.903, 13.72], [-2.568, -1.834, 13.725], [-5.672, -14.136, 13.737], [-4.097, -7.97, 13.757], [-4.876, -11.06, 13.756], [-5.379, -6.073, 14.129], [-4.612, -3.011, 14.117], [-7.702, -15.316, 14.137], [-6.935, -12.227, 14.139], [-6.149, -9.151, 14.154], [-9.504, -11.704, 14.742], [-10.293, -14.797, 14.741], [-7.222, -2.5, 14.72], [-7.965, -5.559, 14.73], [-8.727, -8.641, 14.754], [-4.038, -12.863, 15.104], [-0.963, -0.561, 15.092], [-1.72, -3.635, 15.089], [-2.476, -6.696, 15.11], [-3.246, -9.775, 15.115], [-5.449, -10.928, 15.512], [-6.23, -14.011, 15.497], [-3.145, -1.707, 15.498], [-3.907, -4.774, 15.502], [-4.672, -7.843, 15.515], [-8.022, -10.415, 16.09], [-8.803, -13.497, 16.083], [-5.727, -1.198, 16.076], [-6.489, -4.265, 16.084], [-7.254, -7.334, 16.099], [-10.094, -11.585, 16.454], [-10.871, -14.674, 16.448], [-7.799, -2.362, 16.448], [-8.554, -5.427, 16.46], [-9.317, -8.504, 16.468], [-4.168, -11.202, 16.834], [-4.946, -14.293, 16.824], [-1.868, -1.982, 16.836], [-2.626, -5.049, 16.846], [-3.396, -8.123, 16.844], [-6.233, -12.379, 17.196], [-7.008, -15.455, 17.198], [-3.928, -3.144, 17.206], [-4.694, -6.214, 17.213], [-5.465, -9.293, 17.208], [-8.818, -11.863, 17.776], [-9.586, -14.952, 17.773], [-6.512, -2.634, 17.784], [-7.278, -5.708, 17.8], [-8.037, -8.787, 17.798], [-3.321, -13.017, 18.162], [-0.251, -0.707, 18.172], [-1.016, -3.776, 18.198], [-1.772, -6.853, 18.196], [-2.544, -9.93, 18.183], [-4.755, -11.07, 18.552], [-5.522, -14.161, 18.547], [-2.462, -1.827, 18.576], [-3.206, -4.917, 18.576], [-3.986, -8.009, 18.558]]}, "structure_relaxed_in_r2scan": {"lattice_angstrom": [[-7.693, 0.0, 0.0], [-3.846, -15.386, 0.0], [5.077, 5.91, 33.334]], "species": ["Ta", "Ta", "Ta", "Ta", "Ta", "B", "B", "B", "B", "B", "B", "B", "B", "B", "B", "Ta", "Ta", "Ta", "Ta", "Ta", "B", "B", "B", "B", "B", "Ta", "Ta", "Ta", "Ta", "Ta", "B", "B", "B", "B", "Ta", "Ta", "Ta", "Ta", "Ta", "Si", "Si", "Si", "Si", "Si", "Si", "Si", "Si", "Si", "Si", "Si", "Si", "Si", "Si", "Si", "Si", "Si", "Si", "Si", "Si", "Si", "Si", "Si", "Si", "Si", "Si", "Si", "Si", "Si", "Si", "Si", "Si", "Si", "Si", "Si", "Si", "Si", "Si", "Si", "Si", "Si", "Si", "Si", "Si", "Si", "Si", "Si", "Si", "Si", "Si", "Si", "Si", "Si", "Si", "Si", "Si", "Si", "Si", "Si", "Si", "Si", "Si", "Si", "Si", "Si", "Si", "Si", "Si", "Si", "Si", "Si", "Si", "Si", "Si", "Si", "Si", "Si", "Si", "Si", "Si", "Si", "Si", "Si", "Si", "Si", "Si", "Si", "Si", "Si", "Si", "Si", "Si", "Si", "Si", "Si", "Si", "Si", "Si", "Si", "Si", "Si", "Si", "Si", "Si", "Si", "Si", "Si", "Si", "Si", "Si", "Si", "Si", "Si", "Si", "Si", "Si", "Si", "Si", "Si", "Si", "Si", "Si", "Si", "Si", "Si", "Si", "Si", "Si", "Si", "Ta", "Ta", "Ta", "Ta", "Ta", "B", "B", "B", "B", "B", "Ta", "Ta", "Ta", "Ta", "Ta", "B", "B", "B", "B", "B", "Ta", "Ta", "Ta", "Ta", "Ta", "B", "B", "B", "B", "B", "B", "B", "B", "B", "B", "Ta", "Ta", "Ta", "Ta", "Ta", "B", "B", "B", "B", "B", "Ta", "Ta", "Ta", "Ta", "Ta", "B", "B", "B", "B", "B", "Ta", "Ta", "Ta", "Ta", "Ta", "B", "B", "B", "B", "B", "B", "B", "B", "B", "B", "Ta", "Ta", "Ta", "Ta", "Ta", "B", "B", "B", "B", "B", "Ta", "Ta", "Ta", "Ta", "Ta", "B", "B", "B", "B", "B"], "cartesian_positions_angstrom": [[-0.873, -1.095, -14.164], [-1.653, -4.17, -14.177], [-3.956, -13.403, -14.153], [-2.397, -7.243, -14.183], [-3.185, -10.313, -14.146], [-2.944, -2.268, -13.777], [-3.726, -5.36, -13.794], [-5.994, -14.567, -13.755], [-4.482, -8.419, -13.775], [-5.251, -11.499, -13.733], [-4.707, -1.88, -13.415], [-7.774, -14.206, -13.418], [-5.484, -4.983, -13.415], [-6.269, -8.03, -13.408], [-7.014, -11.125, -13.375], [-6.81, -3.061, -13.103], [-9.093, -12.302, -13.079], [-8.328, -9.18, -13.079], [-6.038, 0.017, -13.029], [-7.589, -6.1, -13.038], [-1.661, -2.545, -12.478], [-3.908, -11.778, -12.445], [-2.394, -5.613, -12.502], [-4.7, -14.882, -12.426], [-3.161, -8.661, -12.462], [-3.947, -3.719, -12.11], [-4.664, -6.795, -12.134], [-3.085, -0.623, -12.106], [-5.437, -9.806, -12.004], [-6.196, -12.936, -11.989], [-8.368, -14.117, -11.786], [-5.341, -1.75, -11.762], [-6.876, -7.847, -11.7], [-7.629, -10.981, -11.707], [-10.008, -10.444, -11.187], [-7.764, -1.355, -11.074], [-10.88, -13.574, -11.096], [-9.411, -7.324, -11.113], [-1.151, -4.23, -11.033], [-6.264, -3.595, -10.675], [-8.331, -12.578, -10.457], [-7.075, -6.117, -10.44], [-7.681, -9.308, -10.38], [-4.469, -11.514, -10.328], [-3.862, -8.619, -10.228], [-3.638, -5.436, -10.156], [-4.045, -2.05, -10.035], [-5.685, -13.443, -9.307], [-1.856, -1.816, -9.173], [-3.725, -15.044, -9.154], [-5.756, -9.542, -8.938], [-9.819, -9.747, -8.742], [-1.681, -5.768, -8.833], [-6.0, -1.883, -8.83], [-5.53, -5.781, -8.724], [-9.578, -13.472, -8.701], [-1.95, 0.011, -7.641], [-5.771, -11.593, -7.689], [-1.882, -3.729, -7.602], [-9.572, -7.746, -7.522], [-5.83, -3.815, -7.45], [-5.732, -7.719, -7.427], [-5.758, -0.029, -7.366], [-9.667, -11.6, -7.308], [-3.787, -0.006, -6.099], [-7.649, -11.556, -6.142], [-7.673, -7.692, -6.114], [-0.064, -0.002, -6.114], [-3.952, -11.548, -6.116], [-3.797, -7.701, -6.112], [-3.833, -3.828, -6.174], [-7.734, -3.841, -6.113], [-7.693, -13.462, -4.76], [-7.693, -9.616, -4.76], [-7.693, -5.77, -4.76], [-3.846, -13.462, -4.76], [-3.846, -9.616, -4.76], [-3.846, -5.77, -4.76], [-3.846, -1.923, -4.76], [-7.693, -1.923, -4.76], [-1.923, -1.923, -3.4], [-5.77, -13.462, -3.4], [-5.77, -9.616, -3.4], [-5.77, -1.923, -3.4], [-9.616, -13.462, -3.4], [-9.616, -9.616, -3.4], [-1.923, -5.77, -3.4], [-5.77, -5.77, -3.4], [-1.923, 0.0, -2.04], [-5.77, -11.539, -2.04], [-5.77, -7.693, -2.04], [-5.77, 0.0, -2.04], [-9.616, -11.539, -2.04], [-9.616, -7.693, -2.04], [-1.923, -3.846, -2.04], [-5.77, -3.846, -2.04], [-7.693, -3.846, -0.68], [0.0, 0.0, -0.68], [-3.846, -11.539, -0.68], [-3.846, -3.846, -0.68], [-3.846, 0.0, -0.68], [-7.693, -11.539, -0.68], [-7.693, -7.693, -0.68], [-3.846, -7.693, -0.68], [-7.693, -1.923, 0.68], [-3.846, -13.462, 0.68], [-3.846, -9.616, 0.68], [-3.846, -1.923, 0.68], [-7.693, -13.462, 0.68], [-7.693, -9.616, 0.68], [-7.693, -5.77, 0.68], [-3.846, -5.77, 0.68], [-5.77, -5.77, 2.04], [-5.77, -1.923, 2.04], [-9.616, -13.462, 2.04], [-1.923, -5.77, 2.04], [-1.923, -1.923, 2.04], [-5.77, -13.462, 2.04], [-5.77, -9.616, 2.04], [-9.616, -9.616, 2.04], [-5.77, -3.846, 3.4], [-5.77, 0.0, 3.4], [-9.616, -11.539, 3.4], [-1.923, -3.846, 3.4], [-1.923, 0.0, 3.4], [-5.77, -11.539, 3.4], [-5.77, -7.693, 3.4], [-9.616, -7.693, 3.4], [-3.846, -7.693, 4.76], [-3.846, -3.846, 4.76], [-3.846, 0.0, 4.76], [-7.693, -7.693, 4.76], [-7.693, -3.846, 4.76], [0.0, 0.0, 4.76], [-3.846, -11.539, 4.76], [-7.693, -11.539, 4.76], [-3.952, -5.756, 6.126], [-3.818, -1.915, 6.116], [-7.562, -13.483, 6.145], [-7.766, -5.766, 6.12], [-7.752, -1.931, 6.121], [-3.79, -13.448, 6.108], [-3.835, -9.627, 6.151], [-7.668, -9.61, 6.083], [-5.78, -1.892, 7.364], [-9.536, -13.402, 7.39], [-9.543, -9.614, 7.457], [-2.025, -5.721, 7.444], [-5.892, -5.784, 7.541], [-5.806, -9.701, 7.501], [-1.946, -1.922, 7.608], [-5.62, -13.426, 7.601], [-2.27, -7.66, 8.694], [-5.475, 0.018, 8.671], [-6.099, -7.773, 8.847], [-9.324, -11.524, 8.832], [-5.699, -3.807, 8.795], [-1.985, -3.877, 8.938], [-1.354, -0.105, 9.018], [-5.933, -11.528, 9.078], [-3.733, -11.148, 9.967], [-4.17, -8.018, 10.127], [-3.905, -4.634, 10.252], [-7.791, -4.008, 10.367], [-7.144, -0.815, 10.396], [-6.408, -13.98, 10.393], [-8.588, -7.168, 10.483], [-10.181, -13.203, 10.507], [-6.087, -6.036, 11.064], [-7.737, -12.005, 11.052], [-6.857, -9.074, 11.086], [-8.586, -15.216, 11.104], [-5.49, -2.803, 11.171], [-7.908, -2.34, 11.682], [-8.616, -5.458, 11.684], [-10.971, -14.658, 11.776], [-9.342, -8.542, 11.783], [-10.193, -11.541, 11.799], [-1.64, -0.41, 12.041], [-2.38, -3.52, 12.034], [-4.711, -12.735, 12.092], [-3.115, -6.573, 12.075], [-3.905, -9.647, 12.13], [-4.678, -4.653, 12.413], [-3.848, -1.568, 12.379], [-5.458, -7.736, 12.465], [-7.039, -13.859, 12.454], [-6.188, -10.809, 12.444], [-8.684, -10.276, 13.044], [-7.175, -4.145, 13.044], [-7.902, -7.201, 13.093], [-6.442, -1.056, 13.115], [-9.487, -13.36, 13.091], [-1.551, -5.292, 13.391], [-0.802, -2.223, 13.396], [-3.909, -14.528, 13.409], [-2.304, -8.364, 13.42], [-3.093, -11.447, 13.442], [-3.328, -4.917, 13.744], [-2.572, -1.843, 13.734], [-5.676, -14.16, 13.756], [-4.094, -7.974, 13.779], [-4.883, -11.078, 13.781], [-5.395, -6.086, 14.157], [-4.62, -3.022, 14.128], [-7.723, -15.334, 14.156], [-6.944, -12.245, 14.158], [-6.155, -9.172, 14.165], [-9.506, -11.71, 14.767], [-10.29, -14.802, 14.772], [-7.222, -2.511, 14.759], [-7.966, -5.572, 14.76], [-8.737, -8.645, 14.766], [-4.036, -12.872, 15.135], [-0.963, -0.572, 15.129], [-1.719, -3.645, 15.125], [-2.478, -6.706, 15.138], [-3.247, -9.786, 15.145], [-5.448, -10.946, 15.536], [-6.235, -14.024, 15.514], [-3.142, -1.72, 15.514], [-3.908, -4.788, 15.511], [-4.675, -7.858, 15.53], [-8.02, -10.425, 16.11], [-8.8, -13.503, 16.105], [-5.724, -1.204, 16.093], [-6.482, -4.276, 16.105], [-7.249, -7.347, 16.118], [-10.095, -11.596, 16.472], [-10.874, -14.678, 16.469], [-7.794, -2.369, 16.47], [-8.55, -5.437, 16.477], [-9.322, -8.514, 16.476], [-4.178, -11.213, 16.864], [-4.955, -14.302, 16.855], [-1.878, -1.99, 16.857], [-2.638, -5.06, 16.861], [-3.408, -8.135, 16.865], [-6.252, -12.393, 17.217], [-7.026, -15.462, 17.213], [-3.944, -3.158, 17.215], [-4.71, -6.228, 17.228], [-5.476, -9.309, 17.223], [-8.829, -11.866, 17.802], [-9.598, -14.954, 17.793], [-6.517, -2.636, 17.803], [-7.285, -5.714, 17.82], [-8.055, -8.793, 17.815], [-3.33, -13.026, 18.181], [-0.263, -0.712, 18.182], [-1.016, -3.782, 18.203], [-1.785, -6.861, 18.198], [-2.561, -9.938, 18.2], [-4.764, -11.087, 18.583], [-5.528, -14.176, 18.586], [-2.465, -1.839, 18.579], [-3.22, -4.927, 18.576], [-3.989, -8.019, 18.577]]}}], "notes_on_the_results": {"notes": ["the search could add or remove atoms at the chemical potentials given, as if from a reservoir, and the interface energy includes what that gained; had the two crystals been their only source, with pure elements left over, the same cells would give 2.67 J/m², or less if those elements reacted in turn"]}, "run_times": ["structure search with the learned potential PET-MAD, 6 runs (258 to 303 atoms): 976 to 1,492 s each on 16 vCPUs (AMD EPYC, Intel Xeon).", "r²SCAN relaxation in our DFT code, 3 runs (258 to 281 atoms): 353 to 1,120 s each on 16 vCPUs (AMD EPYC, Intel Xeon).", "r²SCAN single point in our DFT code (281 atoms): 426 s on 60 vCPUs (Intel Xeon).", "r²SCAN relaxation in our DFT code (303 atoms): 268 s on 60 vCPUs (AMD EPYC).", "r²SCAN single point in our DFT code, 2 runs (276 to 303 atoms): 100 to 144 s each on 60 vCPUs (AMD EPYC).", "r²SCAN single point in our DFT code (258 atoms): 273 s on 16 vCPUs (AMD EPYC)."]}